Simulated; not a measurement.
{"material": "Mg in Ni at 600 K", "family": "solutes at the grain boundaries of a chip's metals", "design": {"metal": "Ni", "solute": "Mg", "kelvin": 600}, "subject": "A solute's segregation to high-angle grain boundaries of a metal", "method": "The DFT code: r²SCAN with PAW at 420 eV and Gaussian smearing of 0.2 eV, extrapolated to none, with spin where the host is Ni, and a starting spin on solutes that may keep one. One solute lies in a cube of 108 atoms, or at one of three high-angle boundaries in a periodic bicrystal of 88 to 100. The learned potential PET-OMat (or PET-MAD, for O and F in Ni) picks up to four sites at each, and DFT relaxes them. The boundaries' widths, the harmonic vibrations and the thermal expansion come from such a potential. White and Coghlan's isotherm combines the sites. Each energy is corrected, from DFT's stress, for the strain that the cell would release if the grain could swell or the boundary widen. The boundary's stiffness is the potential's.", "check_against_measurements": {"summary": "Fourteen pairs, eleven in Cu or Ni and one each in Al, Pt and Nb, were compared with tracer diffusion, Auger spectra, microanalysis and boundary energies (among them Divinski and co-workers' on Ag, Bi, Ge and Ni in Cu), whose methods can differ by 0.3 eV, and by 0.9 for Fe in Cu. The change between two solutes, which was tested only in Cu and Ni, was 0.28 eV off, against 0.46 for predicting no change (in Cu alone, 0.27 against 0.34), with 17 of 18 large changes in the right direction, and our values were on average 0.2 eV too strong, and up to 0.5, or 0.7 for Co in Nb, a metal that isn't offered because one of our boundaries in it is unsound. The measured values were about 0.6 of ours, so the error grows with the strength, and none stronger than −1.1 eV was checked outside Fe. In Fe, which isn't offered, ten pairs did worse than predicting no change (0.55 against 0.35). Six more pairs, whose measurements are probably only bounds, came out 0.2 to 0.7 eV stronger than those, and nothing checks a solute in Ag, the deepest site or the added volume. The clean boundaries' energies, which the reports print, failed a check against hot metals (0.92 J/m² in Cu, against 0.63).", "properties": {"free energy of segregation to the boundaries": {"bar": "missed, with an error in a change of 0.28 eV on the fourteen pairs that we picked after seeing the measurements and before calculating, which is just at the bar and beats the 0.46 of predicting no change, and of 0.47 eV, with 12 of 18 large changes in the right direction, under the rules as first written, where predicting no change gives 0.39", "least_change_taken_as_resolved": "0.55 eV"}}, "failed": {"a clean boundary's energy": "an error in a change of 0.60 in the logarithm, against a bar of 0.30 and 0.50 for predicting no change"}}, "limits": "Three ordered boundaries stand for a polycrystal's. The sites fill independently, so solutes neither attract nor repel one another, beyond their own images 7 to 10 Å away. Whether the solute would dissolve or precipitate isn't tested. A site is set aside if the boundary rebuilds around it and stays so without the solute. In the small cell one grain can slide about 1 Å towards a solute. Such sites are kept, and their number is rough. A solute with no preference comes out near −0.05 eV, since the sites that are counted can make several monolayers. A solute with spin starts from one state in each cell, and no lower one is sought. In test cells of non-magnetic metals, of which only Cu's had a grain boundary, other starts lowered none by more than 0.13 eV, except Co in Au (0.7 eV).", "values": [{"property": "volume that one dissolved atom adds", "value": 4.361, "unit": "Å³"}, {"property": "free energy of segregation to the boundaries", "value": -0.566, "unit": "eV"}, {"property": "segregation energy at the deepest site that was calculated", "value": -0.675, "unit": "eV"}], "free_energy_of_segregation_eV_by_kelvin": {"400": -0.563, "500": -0.563, "600": -0.566, "700": -0.57, "800": -0.575, "900": -0.582}, "report": "Ni is fcc here, with a = 3.478 Å and a bulk modulus of 220 GPa, and is ferromagnetic, with 0.80 µB an atom.\nIn the grain, Mg (in place of one Ni, 12 neighbours at 2.51 Å and the next at 3.47) changes the volume by +4.36 Å³, or +41% of one Ni atom's. The learned potential PET-OMat relaxed that cell, and r²SCAN's forces on it were too small to ask for a further step.\nThe energy to move one Mg from the grain to each site, without vibrations, so that a negative one attracts it. The learned potential PET-OMat picked and first relaxed these sites, and r²SCAN in the DFT code relaxed them further wherever its forces asked for that. A site's number names a place in that clean boundary, and is the same for every solute in this metal. Its count can take in other sites that are nearly alike.\n  Σ5(210) tilt, clean 1.42 J/m² at 0 K:\n    -0.68 eV, counted as 7.4 sites/nm² (in place of one Ni, 0.0 Å from site 3, 12 neighbours at 2.61–2.68 Å and the next at 3.41)\n    -0.59 eV, counted as 7.4 sites/nm² (in place of one Ni, 0.4 Å from site 2, 15 neighbours at 2.45–3.15 Å and the next at 3.48)\n    -0.54 eV, counted as 7.4 sites/nm² (in place of one Ni, 0.4 Å from site 2, 15 neighbours at 2.46–3.22 Å and the next at 3.45)\n  Σ9(221) tilt, clean 1.30 J/m² at 0 K:\n    -0.43 eV, counted as 11.0 sites/nm² (in place of one Ni, 0.3 Å from site 2, with like sites only 2.46 Å apart, 11 neighbours at 2.34–2.76 Å and the next at 3.10)\n    -0.22 eV, counted as 11.0 sites/nm² (in place of one Ni, 0.2 Å from site 3, with like sites only 2.46 Å apart, 13 neighbours at 2.47–3.15 Å and the next at 3.55)\n    -0.15 eV, counted as 11.0 sites/nm² (in place of one Ni, 0.2 Å from site 4, with like sites only 2.46 Å apart, 11 neighbours at 2.45–2.68 Å and the next at 3.21)\n  Σ5(100) twist, clean 1.24 J/m² at 0 K:\n    -0.57 eV, counted as 6.6 sites/nm² (in place of one Ni, 0.0 Å from site 2, 12 neighbours at 2.59–2.60 Å and the next at 3.39)\n    -0.44 eV, counted as 26.4 sites/nm² (in place of one Ni, 0.3 Å from site 1, with like sites only 2.27 Å apart, 11 neighbours at 2.38–2.81 Å and the next at 3.10)\n    -0.10 eV, counted as 26.4 sites/nm² (in place of one Ni, 0.1 Å from site 3, with like sites only 2.43 Å apart, 12 neighbours at 2.47–2.59 Å and the next at 3.38)\n    Sites set aside, since the metal stayed rebuilt in the potential once the solute was gone: 1.\nTo the three boundaries together, at 600 K and a quarter of a monolayer, the free energy of segregation is -0.57 eV. It would be -0.55 without the vibrations and thermal expansion, which are the learned potential's, on the structures that it relaxed.", "cells": [{"cell": "clean grain", "dft_version": "0.2.0", "k_mesh": [6, 6, 6], "energy_eV": -631290.782181443, "stress_GPa": [[-0.0694, 0.0, 0.0], [0.0, -0.0694, -0.0], [0.0, -0.0, -0.0694]], "total_site_moment_bohr_magnetons": 86.29, "start_made_by": "the ideal lattice", "start_angstrom": {"symbols": ["Ni", "Ni", "Ni", "Ni", "Ni", "Ni", "Ni", "Ni", "Ni", "Ni", "Ni", "Ni", "Ni", "Ni", "Ni", "Ni", "Ni", "Ni", "Ni", "Ni", "Ni", "Ni", "Ni", "Ni", "Ni", "Ni", "Ni", "Ni", "Ni", "Ni", "Ni", "Ni", "Ni", "Ni", "Ni", "Ni", "Ni", "Ni", "Ni", "Ni", "Ni", "Ni", "Ni", "Ni", "Ni", "Ni", "Ni", "Ni", "Ni", "Ni", "Ni", "Ni", "Ni", "Ni", "Ni", "Ni", "Ni", "Ni", "Ni", "Ni", "Ni", "Ni", "Ni", "Ni", "Ni", "Ni", "Ni", "Ni", "Ni", "Ni", "Ni", "Ni", "Ni", "Ni", "Ni", "Ni", "Ni", "Ni", "Ni", "Ni", "Ni", "Ni", "Ni", "Ni", "Ni", "Ni", "Ni", "Ni", "Ni", "Ni", "Ni", "Ni", "Ni", "Ni", "Ni", "Ni", "Ni", "Ni", "Ni", "Ni", "Ni", "Ni", "Ni", "Ni", "Ni", "Ni", "Ni", "Ni"], "cell": [[10.4352, 0.0, 0.0], [0.0, 10.4352, 0.0], [0.0, 0.0, 10.4352]], "positions": [[0.0, 0.0, 0.0], [0.0, 1.7392, 1.7392], [1.7392, 0.0, 1.7392], [1.7392, 1.7392, 0.0], [0.0, 0.0, 3.4784], [0.0, 1.7392, 5.2176], [1.7392, 0.0, 5.2176], [1.7392, 1.7392, 3.4784], [0.0, 0.0, 6.9568], [0.0, 1.7392, 8.696], [1.7392, 0.0, 8.696], [1.7392, 1.7392, 6.9568], [0.0, 3.4784, 0.0], [0.0, 5.2176, 1.7392], [1.7392, 3.4784, 1.7392], [1.7392, 5.2176, 0.0], [0.0, 3.4784, 3.4784], [0.0, 5.2176, 5.2176], [1.7392, 3.4784, 5.2176], [1.7392, 5.2176, 3.4784], [0.0, 3.4784, 6.9568], [0.0, 5.2176, 8.696], [1.7392, 3.4784, 8.696], [1.7392, 5.2176, 6.9568], [0.0, 6.9568, 0.0], [0.0, 8.696, 1.7392], [1.7392, 6.9568, 1.7392], [1.7392, 8.696, 0.0], [0.0, 6.9568, 3.4784], [0.0, 8.696, 5.2176], [1.7392, 6.9568, 5.2176], [1.7392, 8.696, 3.4784], [0.0, 6.9568, 6.9568], [0.0, 8.696, 8.696], [1.7392, 6.9568, 8.696], [1.7392, 8.696, 6.9568], [3.4784, 0.0, 0.0], [3.4784, 1.7392, 1.7392], [5.2176, 0.0, 1.7392], [5.2176, 1.7392, 0.0], [3.4784, 0.0, 3.4784], [3.4784, 1.7392, 5.2176], [5.2176, 0.0, 5.2176], [5.2176, 1.7392, 3.4784], [3.4784, 0.0, 6.9568], [3.4784, 1.7392, 8.696], [5.2176, 0.0, 8.696], [5.2176, 1.7392, 6.9568], [3.4784, 3.4784, 0.0], [3.4784, 5.2176, 1.7392], [5.2176, 3.4784, 1.7392], [5.2176, 5.2176, 0.0], [3.4784, 3.4784, 3.4784], [3.4784, 5.2176, 5.2176], [5.2176, 3.4784, 5.2176], [5.2176, 5.2176, 3.4784], [3.4784, 3.4784, 6.9568], [3.4784, 5.2176, 8.696], [5.2176, 3.4784, 8.696], [5.2176, 5.2176, 6.9568], [3.4784, 6.9568, 0.0], [3.4784, 8.696, 1.7392], [5.2176, 6.9568, 1.7392], [5.2176, 8.696, 0.0], [3.4784, 6.9568, 3.4784], [3.4784, 8.696, 5.2176], [5.2176, 6.9568, 5.2176], [5.2176, 8.696, 3.4784], [3.4784, 6.9568, 6.9568], [3.4784, 8.696, 8.696], [5.2176, 6.9568, 8.696], [5.2176, 8.696, 6.9568], [6.9568, 0.0, 0.0], [6.9568, 1.7392, 1.7392], [8.696, 0.0, 1.7392], [8.696, 1.7392, 0.0], [6.9568, 0.0, 3.4784], [6.9568, 1.7392, 5.2176], [8.696, 0.0, 5.2176], [8.696, 1.7392, 3.4784], [6.9568, 0.0, 6.9568], [6.9568, 1.7392, 8.696], [8.696, 0.0, 8.696], [8.696, 1.7392, 6.9568], [6.9568, 3.4784, 0.0], [6.9568, 5.2176, 1.7392], [8.696, 3.4784, 1.7392], [8.696, 5.2176, 0.0], [6.9568, 3.4784, 3.4784], [6.9568, 5.2176, 5.2176], [8.696, 3.4784, 5.2176], [8.696, 5.2176, 3.4784], [6.9568, 3.4784, 6.9568], [6.9568, 5.2176, 8.696], [8.696, 3.4784, 8.696], [8.696, 5.2176, 6.9568], [6.9568, 6.9568, 0.0], [6.9568, 8.696, 1.7392], [8.696, 6.9568, 1.7392], [8.696, 8.696, 0.0], [6.9568, 6.9568, 3.4784], [6.9568, 8.696, 5.2176], [8.696, 6.9568, 5.2176], [8.696, 8.696, 3.4784], [6.9568, 6.9568, 6.9568], [6.9568, 8.696, 8.696], [8.696, 6.9568, 8.696], [8.696, 8.696, 6.9568]]}, "relaxed_by_dft_angstrom": {"symbols": ["Ni", "Ni", "Ni", "Ni", "Ni", "Ni", "Ni", "Ni", "Ni", "Ni", "Ni", "Ni", "Ni", "Ni", "Ni", "Ni", "Ni", "Ni", "Ni", "Ni", "Ni", "Ni", "Ni", "Ni", "Ni", "Ni", "Ni", "Ni", "Ni", "Ni", "Ni", "Ni", "Ni", "Ni", "Ni", "Ni", "Ni", "Ni", "Ni", "Ni", "Ni", "Ni", "Ni", "Ni", "Ni", "Ni", "Ni", "Ni", "Ni", "Ni", "Ni", "Ni", "Ni", "Ni", "Ni", "Ni", "Ni", "Ni", "Ni", "Ni", "Ni", "Ni", "Ni", "Ni", "Ni", "Ni", "Ni", "Ni", "Ni", "Ni", "Ni", "Ni", "Ni", "Ni", "Ni", "Ni", "Ni", "Ni", "Ni", "Ni", "Ni", "Ni", "Ni", "Ni", "Ni", "Ni", "Ni", "Ni", "Ni", "Ni", "Ni", "Ni", "Ni", "Ni", "Ni", "Ni", "Ni", "Ni", "Ni", "Ni", "Ni", "Ni", "Ni", "Ni", "Ni", "Ni", "Ni", "Ni"], "cell": [[10.4352, 0.0, 0.0], [0.0, 10.4352, 0.0], [0.0, 0.0, 10.4352]], "positions": [[-0.0, -0.0, -0.0], [-0.0, 1.7392, 1.7392], [1.7392, -0.0, 1.7392], [1.7392, 1.7392, -0.0], [-0.0, -0.0, 3.4784], [-0.0, 1.7392, 5.2176], [1.7392, -0.0, 5.2176], [1.7392, 1.7392, 3.4784], [-0.0, -0.0, 6.9568], [-0.0, 1.7392, 8.696], [1.7392, -0.0, 8.696], [1.7392, 1.7392, 6.9568], [-0.0, 3.4784, -0.0], [-0.0, 5.2176, 1.7392], [1.7392, 3.4784, 1.7392], [1.7392, 5.2176, -0.0], [-0.0, 3.4784, 3.4784], [-0.0, 5.2176, 5.2176], [1.7392, 3.4784, 5.2176], [1.7392, 5.2176, 3.4784], [-0.0, 3.4784, 6.9568], [-0.0, 5.2176, 8.696], [1.7392, 3.4784, 8.696], [1.7392, 5.2176, 6.9568], [-0.0, 6.9568, -0.0], [-0.0, 8.696, 1.7392], [1.7392, 6.9568, 1.7392], [1.7392, 8.696, -0.0], [-0.0, 6.9568, 3.4784], [-0.0, 8.696, 5.2176], [1.7392, 6.9568, 5.2176], [1.7392, 8.696, 3.4784], [-0.0, 6.9568, 6.9568], [-0.0, 8.696, 8.696], [1.7392, 6.9568, 8.696], [1.7392, 8.696, 6.9568], [3.4784, -0.0, -0.0], [3.4784, 1.7392, 1.7392], [5.2176, -0.0, 1.7392], [5.2176, 1.7392, -0.0], [3.4784, -0.0, 3.4784], [3.4784, 1.7392, 5.2176], [5.2176, -0.0, 5.2176], [5.2176, 1.7392, 3.4784], [3.4784, -0.0, 6.9568], [3.4784, 1.7392, 8.696], [5.2176, -0.0, 8.696], [5.2176, 1.7392, 6.9568], [3.4784, 3.4784, -0.0], [3.4784, 5.2176, 1.7392], [5.2176, 3.4784, 1.7392], [5.2176, 5.2176, -0.0], [3.4784, 3.4784, 3.4784], [3.4784, 5.2176, 5.2176], [5.2176, 3.4784, 5.2176], [5.2176, 5.2176, 3.4784], [3.4784, 3.4784, 6.9568], [3.4784, 5.2176, 8.696], [5.2176, 3.4784, 8.696], [5.2176, 5.2176, 6.9568], [3.4784, 6.9568, -0.0], [3.4784, 8.696, 1.7392], [5.2176, 6.9568, 1.7392], [5.2176, 8.696, -0.0], [3.4784, 6.9568, 3.4784], [3.4784, 8.696, 5.2176], [5.2176, 6.9568, 5.2176], [5.2176, 8.696, 3.4784], [3.4784, 6.9568, 6.9568], [3.4784, 8.696, 8.696], [5.2176, 6.9568, 8.696], [5.2176, 8.696, 6.9568], [6.9568, -0.0, -0.0], [6.9568, 1.7392, 1.7392], [8.696, -0.0, 1.7392], [8.696, 1.7392, -0.0], [6.9568, -0.0, 3.4784], [6.9568, 1.7392, 5.2176], [8.696, -0.0, 5.2176], [8.696, 1.7392, 3.4784], [6.9568, -0.0, 6.9568], [6.9568, 1.7392, 8.696], [8.696, -0.0, 8.696], [8.696, 1.7392, 6.9568], [6.9568, 3.4784, -0.0], [6.9568, 5.2176, 1.7392], [8.696, 3.4784, 1.7392], [8.696, 5.2176, -0.0], [6.9568, 3.4784, 3.4784], [6.9568, 5.2176, 5.2176], [8.696, 3.4784, 5.2176], [8.696, 5.2176, 3.4784], [6.9568, 3.4784, 6.9568], [6.9568, 5.2176, 8.696], [8.696, 3.4784, 8.696], [8.696, 5.2176, 6.9568], [6.9568, 6.9568, -0.0], [6.9568, 8.696, 1.7392], [8.696, 6.9568, 1.7392], [8.696, 8.696, -0.0], [6.9568, 6.9568, 3.4784], [6.9568, 8.696, 5.2176], [8.696, 6.9568, 5.2176], [8.696, 8.696, 3.4784], [6.9568, 6.9568, 6.9568], [6.9568, 8.696, 8.696], [8.696, 6.9568, 8.696], [8.696, 8.696, 6.9568]]}}, {"cell": "grain with one Mg", "site": "in place of one Ni, 12 neighbours at 2.51 Å and the next at 3.47", "energy_from_the_grain_eV": 0.0, "dft_version": "0.2.0", "k_mesh": [6, 6, 6], "energy_eV": -627371.8083610303, "stress_GPa": [[-0.9145, 0.0, -0.0], [0.0, -0.9145, -0.0], [-0.0, -0.0, -0.9145]], "total_site_moment_bohr_magnetons": 84.35, "start_made_by": "relaxation in the learned potential PET-OMat", "start_angstrom": {"symbols": ["Mg", "Ni", "Ni", "Ni", "Ni", "Ni", "Ni", "Ni", "Ni", "Ni", "Ni", "Ni", "Ni", "Ni", "Ni", "Ni", "Ni", "Ni", "Ni", "Ni", "Ni", "Ni", "Ni", "Ni", "Ni", "Ni", "Ni", "Ni", "Ni", "Ni", "Ni", "Ni", "Ni", "Ni", "Ni", "Ni", "Ni", "Ni", "Ni", "Ni", "Ni", "Ni", "Ni", "Ni", "Ni", "Ni", "Ni", "Ni", "Ni", "Ni", "Ni", "Ni", "Ni", "Ni", "Ni", "Ni", "Ni", "Ni", "Ni", "Ni", "Ni", "Ni", "Ni", "Ni", "Ni", "Ni", "Ni", "Ni", "Ni", "Ni", "Ni", "Ni", "Ni", "Ni", "Ni", "Ni", "Ni", "Ni", "Ni", "Ni", "Ni", "Ni", "Ni", "Ni", "Ni", "Ni", "Ni", "Ni", "Ni", "Ni", "Ni", "Ni", "Ni", "Ni", "Ni", "Ni", "Ni", "Ni", "Ni", "Ni", "Ni", "Ni", "Ni", "Ni", "Ni", "Ni", "Ni", "Ni"], "cell": [[10.4352, 0.0, 0.0], [0.0, 10.4352, 0.0], [0.0, 0.0, 10.4352]], "positions": [[0.001142, 0.002503, 0.005775], [0.001142, 1.775401, 1.778673], [1.774039, 0.002503, 1.778673], [1.774039, 1.775401, 0.005775], [0.001142, 0.002503, 3.471358], [0.001142, 1.740895, 5.223375], [1.739534, 0.002503, 5.223375], [1.744092, 1.745454, 3.489916], [0.001142, 0.002503, 6.975392], [0.001142, 1.775401, 8.668077], [1.774039, 0.002503, 8.668077], [1.744092, 1.745454, 6.956834], [0.001142, 3.468086, 0.005775], [0.001142, 5.220103, 1.744167], [1.744092, 3.486644, 1.748726], [1.739534, 5.220103, 0.005775], [0.001142, 3.497285, 3.500557], [0.001142, 5.220103, 5.223375], [1.744991, 3.482734, 5.223375], [1.744991, 5.220103, 3.486005], [0.001142, 3.497285, 6.946193], [0.001142, 5.220103, 8.702583], [1.744092, 3.486644, 8.698025], [1.744991, 5.220103, 6.960745], [0.001142, 6.97212, 0.005775], [0.001142, 8.664805, 1.778673], [1.744092, 6.953562, 1.748726], [1.774039, 8.664805, 0.005775], [0.001142, 6.942921, 3.500557], [0.001142, 8.699311, 5.223375], [1.744991, 6.957473, 5.223375], [1.744092, 8.694753, 3.489916], [0.001142, 6.942921, 6.946193], [0.001142, 8.664805, 8.668077], [1.744092, 6.953562, 8.698025], [1.744092, 8.694753, 6.956834], [3.466725, 0.002503, 0.005775], [3.485283, 1.745454, 1.748726], [5.218742, 0.002503, 1.744167], [5.218742, 1.740895, 0.005775], [3.495924, 0.002503, 3.500557], [3.481372, 1.746353, 5.223375], [5.218742, 0.002503, 5.223375], [5.218742, 1.746353, 3.486005], [3.495924, 0.002503, 6.946193], [3.485283, 1.745454, 8.698025], [5.218742, 0.002503, 8.702583], [5.218742, 1.746353, 6.960745], [3.495924, 3.497285, 0.005775], [3.481372, 5.220103, 1.749625], [5.218742, 3.482734, 1.749625], [5.218742, 5.220103, 0.005775], [3.480526, 3.481887, 3.485159], [3.481833, 5.220103, 5.223375], [5.218742, 3.483195, 5.223375], [5.218742, 5.220103, 3.486466], [3.480526, 3.481887, 6.961591], [3.481372, 5.220103, 8.697126], [5.218742, 3.482734, 8.697126], [5.218742, 5.220103, 6.960284], [3.495924, 6.942921, 0.005775], [3.485283, 8.694753, 1.748726], [5.218742, 6.957473, 1.749625], [5.218742, 8.699311, 0.005775], [3.480526, 6.958319, 3.485159], [3.481372, 8.693854, 5.223375], [5.218742, 6.957012, 5.223375], [5.218742, 8.693854, 3.486005], [3.480526, 6.958319, 6.961591], [3.485283, 8.694753, 8.698025], [5.218742, 6.957473, 8.697126], [5.218742, 8.693854, 6.960745], [6.970759, 0.002503, 0.005775], [6.952201, 1.745454, 1.748726], [8.663444, 0.002503, 1.778673], [8.663444, 1.775401, 0.005775], [6.941559, 0.002503, 3.500557], [6.956111, 1.746353, 5.223375], [8.697949, 0.002503, 5.223375], [8.693391, 1.745454, 3.489916], [6.941559, 0.002503, 6.946193], [6.952201, 1.745454, 8.698025], [8.663444, 0.002503, 8.668077], [8.693391, 1.745454, 6.956834], [6.941559, 3.497285, 0.005775], [6.956111, 5.220103, 1.749625], [8.693391, 3.486644, 1.748726], [8.697949, 5.220103, 0.005775], [6.956957, 3.481887, 3.485159], [6.95565, 5.220103, 5.223375], [8.692492, 3.482734, 5.223375], [8.692492, 5.220103, 3.486005], [6.956957, 3.481887, 6.961591], [6.956111, 5.220103, 8.697126], [8.693391, 3.486644, 8.698025], [8.692492, 5.220103, 6.960745], [6.941559, 6.942921, 0.005775], [6.952201, 8.694753, 1.748726], [8.693391, 6.953562, 1.748726], [8.663444, 8.664805, 0.005775], [6.956957, 6.958319, 3.485159], [6.956111, 8.693854, 5.223375], [8.692492, 6.957473, 5.223375], [8.693391, 8.694753, 3.489916], [6.956957, 6.958319, 6.961591], [6.952201, 8.694753, 8.698025], [8.693391, 6.953562, 8.698025], [8.693391, 8.694753, 6.956834]]}, "relaxed_by_dft_angstrom": {"symbols": ["Mg", "Ni", "Ni", "Ni", "Ni", "Ni", "Ni", "Ni", "Ni", "Ni", "Ni", "Ni", "Ni", "Ni", "Ni", "Ni", "Ni", "Ni", "Ni", "Ni", "Ni", "Ni", "Ni", "Ni", "Ni", "Ni", "Ni", "Ni", "Ni", "Ni", "Ni", "Ni", "Ni", "Ni", "Ni", "Ni", "Ni", "Ni", "Ni", "Ni", "Ni", "Ni", "Ni", "Ni", "Ni", "Ni", "Ni", "Ni", "Ni", "Ni", "Ni", "Ni", "Ni", "Ni", "Ni", "Ni", "Ni", "Ni", "Ni", "Ni", "Ni", "Ni", "Ni", "Ni", "Ni", "Ni", "Ni", "Ni", "Ni", "Ni", "Ni", "Ni", "Ni", "Ni", "Ni", "Ni", "Ni", "Ni", "Ni", "Ni", "Ni", "Ni", "Ni", "Ni", "Ni", "Ni", "Ni", "Ni", "Ni", "Ni", "Ni", "Ni", "Ni", "Ni", "Ni", "Ni", "Ni", "Ni", "Ni", "Ni", "Ni", "Ni", "Ni", "Ni", "Ni", "Ni", "Ni", "Ni"], "cell": [[10.4352, 0.0, 0.0], [0.0, 10.4352, 0.0], [0.0, 0.0, 10.4352]], "positions": [[0.001142, 0.002503, 0.005775], [0.001142, 1.775401, 1.778673], [1.77404, 0.002503, 1.778673], [1.77404, 1.775401, 0.005775], [0.001142, 0.002503, 3.471358], [0.001142, 1.740895, 5.223375], [1.739534, 0.002503, 5.223375], [1.744092, 1.745454, 3.489916], [0.001142, 0.002503, 6.975392], [0.001142, 1.775401, 8.668077], [1.77404, 0.002503, 8.668077], [1.744092, 1.745454, 6.956834], [0.001142, 3.468086, 0.005775], [0.001142, 5.220103, 1.744167], [1.744092, 3.486644, 1.748726], [1.739534, 5.220103, 0.005775], [0.001142, 3.497285, 3.500557], [0.001142, 5.220103, 5.223375], [1.744991, 3.482733, 5.223375], [1.744991, 5.220103, 3.486005], [0.001142, 3.497285, 6.946193], [0.001142, 5.220103, 8.702583], [1.744092, 3.486644, 8.698025], [1.744991, 5.220103, 6.960745], [0.001142, 6.97212, 0.005775], [0.001142, 8.664805, 1.778673], [1.744092, 6.953562, 1.748726], [1.77404, 8.664805, 0.005775], [0.001142, 6.942921, 3.500557], [0.001142, 8.699311, 5.223375], [1.744991, 6.957473, 5.223375], [1.744092, 8.694753, 3.489916], [0.001142, 6.942921, 6.946193], [0.001142, 8.664805, 8.668077], [1.744092, 6.953562, 8.698025], [1.744092, 8.694753, 6.956834], [3.466725, 0.002503, 0.005775], [3.485283, 1.745454, 1.748726], [5.218742, 0.002503, 1.744167], [5.218742, 1.740895, 0.005775], [3.495924, 0.002503, 3.500557], [3.481372, 1.746353, 5.223375], [5.218742, 0.002503, 5.223375], [5.218742, 1.746353, 3.486005], [3.495924, 0.002503, 6.946193], [3.485283, 1.745454, 8.698025], [5.218742, 0.002503, 8.702583], [5.218742, 1.746353, 6.960745], [3.495924, 3.497285, 0.005775], [3.481372, 5.220103, 1.749625], [5.218742, 3.482733, 1.749625], [5.218742, 5.220103, 0.005775], [3.480526, 3.481887, 3.485159], [3.481833, 5.220103, 5.223375], [5.218742, 3.483194, 5.223375], [5.218742, 5.220103, 3.486466], [3.480526, 3.481887, 6.961591], [3.481372, 5.220103, 8.697126], [5.218742, 3.482733, 8.697126], [5.218742, 5.220103, 6.960284], [3.495924, 6.942921, 0.005775], [3.485283, 8.694753, 1.748726], [5.218742, 6.957473, 1.749625], [5.218742, 8.699311, 0.005775], [3.480526, 6.958319, 3.485159], [3.481372, 8.693854, 5.223375], [5.218742, 6.957012, 5.223375], [5.218742, 8.693854, 3.486005], [3.480526, 6.958319, 6.961591], [3.485283, 8.694753, 8.698025], [5.218742, 6.957473, 8.697126], [5.218742, 8.693854, 6.960745], [6.970759, 0.002503, 0.005775], [6.952201, 1.745454, 1.748726], [8.663444, 0.002503, 1.778673], [8.663444, 1.775401, 0.005775], [6.94156, 0.002503, 3.500557], [6.956111, 1.746353, 5.223375], [8.69795, 0.002503, 5.223375], [8.693391, 1.745454, 3.489916], [6.94156, 0.002503, 6.946193], [6.952201, 1.745454, 8.698025], [8.663444, 0.002503, 8.668077], [8.693391, 1.745454, 6.956834], [6.94156, 3.497285, 0.005775], [6.956111, 5.220103, 1.749625], [8.693391, 3.486644, 1.748726], [8.69795, 5.220103, 0.005775], [6.956958, 3.481887, 3.485159], [6.95565, 5.220103, 5.223375], [8.692492, 3.482733, 5.223375], [8.692492, 5.220103, 3.486005], [6.956958, 3.481887, 6.961591], [6.956111, 5.220103, 8.697126], [8.693391, 3.486644, 8.698025], [8.692492, 5.220103, 6.960745], [6.94156, 6.942921, 0.005775], [6.952201, 8.694753, 1.748726], [8.693391, 6.953562, 1.748726], [8.663444, 8.664805, 0.005775], [6.956958, 6.958319, 3.485159], [6.956111, 8.693854, 5.223375], [8.692492, 6.957473, 5.223375], [8.693391, 8.694753, 3.489916], [6.956958, 6.958319, 6.961591], [6.952201, 8.694753, 8.698025], [8.693391, 6.953562, 8.698025], [8.693391, 8.694753, 6.956834]]}}, {"cell": "clean Σ5(210) tilt boundary", "dft_version": "0.2.0", "k_mesh": [5, 4, 2], "energy_eV": -514375.4687607335, "stress_GPa": [[2.1371, 0.0001, -0.1348], [0.0001, 3.2277, -0.0637], [-0.1348, -0.0637, -0.5934]], "total_site_moment_bohr_magnetons": 72.12, "start_made_by": "relaxation in the learned potential PET-OMat", "start_angstrom": {"symbols": ["Ni", "Ni", "Ni", "Ni", "Ni", "Ni", "Ni", "Ni", "Ni", "Ni", "Ni", "Ni", "Ni", "Ni", "Ni", "Ni", "Ni", "Ni", "Ni", "Ni", "Ni", "Ni", "Ni", "Ni", "Ni", "Ni", "Ni", "Ni", "Ni", "Ni", "Ni", "Ni", "Ni", "Ni", "Ni", "Ni", "Ni", "Ni", "Ni", "Ni", "Ni", "Ni", "Ni", "Ni", "Ni", "Ni", "Ni", "Ni", "Ni", "Ni", "Ni", "Ni", "Ni", "Ni", "Ni", "Ni", "Ni", "Ni", "Ni", "Ni", "Ni", "Ni", "Ni", "Ni", "Ni", "Ni", "Ni", "Ni", "Ni", "Ni", "Ni", "Ni", "Ni", "Ni", "Ni", "Ni", "Ni", "Ni", "Ni", "Ni", "Ni", "Ni", "Ni", "Ni", "Ni", "Ni", "Ni", "Ni"], "cell": [[6.9568, 0.0, 0.0], [0.0, 7.777939, -0.0], [-0.028987, 1.490772, 17.769768]], "positions": [[1.725689, 1.976491, 14.00694], [3.465594, 3.524766, 14.529342], [1.725414, 5.067471, 15.390601], [1.724205, 2.766764, 16.230009], [3.46329, 4.294978, 16.908952], [6.940482, 1.99427, 17.748361], [1.750888, 2.046204, 0.839851], [3.490792, 3.594479, 1.362253], [3.485547, 1.214253, 2.464736], [1.741833, 2.018969, 4.109696], [1.741341, 7.460923, 3.548519], [6.948535, 8.245686, 12.904457], [1.735941, 1.999016, 11.820674], [3.474649, 3.552001, 11.259497], [3.475516, 1.204352, 10.425096], [1.737266, 2.798121, 9.601908], [1.737673, 8.230225, 8.861344], [3.477462, 2.002513, 8.084547], [1.73902, 3.568457, 7.284646], [1.739609, 1.229714, 6.507849], [3.479215, 2.772849, 5.767285], [3.480165, 0.477648, 4.944097], [3.464889, 5.86546, 14.00694], [5.204794, 7.413736, 14.529342], [3.464614, 8.956441, 15.390601], [3.463405, 6.655733, 16.230009], [5.20249, 8.183947, 16.908952], [1.722882, 5.88324, 17.748361], [3.490088, 5.935173, 0.839851], [5.229992, 7.483448, 1.362253], [5.224747, 5.103223, 2.464736], [3.481033, 5.907939, 4.109696], [3.480541, 3.571954, 3.548519], [1.730935, 4.356716, 12.904457], [3.475141, 5.887986, 11.820674], [5.213849, 7.44097, 11.259497], [5.214716, 5.093322, 10.425096], [3.476466, 6.68709, 9.601908], [3.476873, 4.341256, 8.861344], [5.216662, 5.891482, 8.084547], [3.47822, 7.457426, 7.284646], [3.478809, 5.118683, 6.507849], [5.218415, 6.661819, 5.767285], [5.219365, 4.366617, 4.944097], [5.204089, 1.976491, 14.00694], [6.943994, 3.524766, 14.529342], [5.203814, 5.067471, 15.390601], [5.202605, 2.766764, 16.230009], [6.94169, 4.294978, 16.908952], [3.462082, 1.99427, 17.748361], [5.229288, 2.046204, 0.839851], [6.969192, 3.594479, 1.362253], [6.963947, 1.214253, 2.464736], [5.220233, 2.018969, 4.109696], [5.219741, 7.460923, 3.548519], [3.470135, 8.245686, 12.904457], [5.214341, 1.999016, 11.820674], [6.953049, 3.552001, 11.259497], [6.953916, 1.204352, 10.425096], [5.215666, 2.798121, 9.601908], [5.216073, 8.230225, 8.861344], [6.955862, 2.002513, 8.084547], [5.21742, 3.568457, 7.284646], [5.218009, 1.229714, 6.507849], [6.957615, 2.772849, 5.767285], [6.958565, 0.477648, 4.944097], [6.943289, 5.86546, 14.00694], [1.726394, 7.413736, 14.529342], [6.943014, 8.956441, 15.390601], [6.941805, 6.655733, 16.230009], [1.72409, 8.183947, 16.908952], [5.201282, 5.88324, 17.748361], [6.968488, 5.935173, 0.839851], [1.751592, 7.483448, 1.362253], [1.746347, 5.103223, 2.464736], [6.959433, 5.907939, 4.109696], [6.958941, 3.571954, 3.548519], [5.209335, 4.356716, 12.904457], [6.953541, 5.887986, 11.820674], [1.735449, 7.44097, 11.259497], [1.736316, 5.093322, 10.425096], [6.954866, 6.68709, 9.601908], [6.955273, 4.341256, 8.861344], [1.738262, 5.891482, 8.084547], [6.95662, 7.457426, 7.284646], [6.957209, 5.118683, 6.507849], [1.740015, 6.661819, 5.767285], [1.740965, 4.366617, 4.944097]]}, "relaxed_by_dft_angstrom": {"symbols": ["Ni", "Ni", "Ni", "Ni", "Ni", "Ni", "Ni", "Ni", "Ni", "Ni", "Ni", "Ni", "Ni", "Ni", "Ni", "Ni", "Ni", "Ni", "Ni", "Ni", "Ni", "Ni", "Ni", "Ni", "Ni", "Ni", "Ni", "Ni", "Ni", "Ni", "Ni", "Ni", "Ni", "Ni", "Ni", "Ni", "Ni", "Ni", "Ni", "Ni", "Ni", "Ni", "Ni", "Ni", "Ni", "Ni", "Ni", "Ni", "Ni", "Ni", "Ni", "Ni", "Ni", "Ni", "Ni", "Ni", "Ni", "Ni", "Ni", "Ni", "Ni", "Ni", "Ni", "Ni", "Ni", "Ni", "Ni", "Ni", "Ni", "Ni", "Ni", "Ni", "Ni", "Ni", "Ni", "Ni", "Ni", "Ni", "Ni", "Ni", "Ni", "Ni", "Ni", "Ni", "Ni", "Ni", "Ni", "Ni"], "cell": [[6.9568, 0.0, 0.0], [0.0, 7.777939, 0.0], [-0.028987, 1.490772, 17.769768]], "positions": [[1.725985, 1.972552, 14.000252], [3.465675, 3.532944, 14.53777], [1.725301, 5.07047, 15.395501], [1.724402, 2.764962, 16.223142], [3.463093, 4.296779, 16.915819], [6.940594, 1.991271, 17.74346], [1.750807, 2.038026, 0.831423], [3.490496, 3.598417, 1.368941], [3.485881, 1.221099, 2.466996], [1.742325, 2.009432, 4.12137], [1.741879, 7.462393, 3.549347], [6.948201, 8.238841, 12.902197], [1.735403, 1.997546, 11.819846], [3.474157, 3.561537, 11.247823], [3.475233, 1.210341, 10.416541], [1.736974, 2.797215, 9.600503], [1.737571, 8.229402, 8.856808], [3.477402, 2.004237, 8.085435], [1.739079, 3.566733, 7.283758], [1.739711, 1.230537, 6.512385], [3.479508, 2.773755, 5.76869], [3.480449, 0.471659, 4.952652], [3.465185, 5.861522, 14.000252], [5.204875, 7.421913, 14.53777], [3.464501, 8.95944, 15.395501], [3.463602, 6.653932, 16.223142], [5.202293, 8.185749, 16.915819], [1.722994, 5.880241, 17.74346], [3.490007, 5.926995, 0.831423], [5.229696, 7.487387, 1.368941], [5.225081, 5.110068, 2.466996], [3.481525, 5.898402, 4.12137], [3.481079, 3.573424, 3.549347], [1.730601, 4.349871, 12.902197], [3.474603, 5.886515, 11.819846], [5.213357, 7.450507, 11.247823], [5.214433, 5.09931, 10.416541], [3.476174, 6.686184, 9.600503], [3.476771, 4.340433, 8.856808], [5.216602, 5.893207, 8.085435], [3.478279, 7.455702, 7.283758], [3.478911, 5.119506, 6.512385], [5.218708, 6.662724, 5.76869], [5.219649, 4.360629, 4.952652], [5.204385, 1.972552, 14.000252], [6.944075, 3.532944, 14.53777], [5.203701, 5.07047, 15.395501], [5.202802, 2.764962, 16.223142], [6.941493, 4.296779, 16.915819], [3.462194, 1.991271, 17.74346], [5.229207, 2.038026, 0.831423], [6.968896, 3.598417, 1.368941], [6.964281, 1.221099, 2.466996], [5.220725, 2.009432, 4.12137], [5.220279, 7.462393, 3.549347], [3.469801, 8.238841, 12.902197], [5.213803, 1.997546, 11.819846], [6.952557, 3.561537, 11.247823], [6.953633, 1.210341, 10.416541], [5.215374, 2.797215, 9.600503], [5.215971, 8.229402, 8.856808], [6.955802, 2.004237, 8.085435], [5.217479, 3.566733, 7.283758], [5.218111, 1.230537, 6.512385], [6.957908, 2.773755, 5.76869], [6.958849, 0.471659, 4.952652], [6.943585, 5.861522, 14.000252], [1.726475, 7.421913, 14.53777], [6.942901, 8.95944, 15.395501], [6.942002, 6.653932, 16.223142], [1.723893, 8.185749, 16.915819], [5.201394, 5.880241, 17.74346], [6.968407, 5.926995, 0.831423], [1.751296, 7.487387, 1.368941], [1.746681, 5.110068, 2.466996], [6.959925, 5.898402, 4.12137], [6.959479, 3.573424, 3.549347], [5.209001, 4.349871, 12.902197], [6.953003, 5.886515, 11.819846], [1.734957, 7.450507, 11.247823], [1.736033, 5.09931, 10.416541], [6.954574, 6.686184, 9.600503], [6.955171, 4.340433, 8.856808], [1.738202, 5.893207, 8.085435], [6.956679, 7.455702, 7.283758], [6.957311, 5.119506, 6.512385], [1.740308, 6.662724, 5.76869], [1.741249, 4.360629, 4.952652]]}}, {"cell": "Σ5(210) tilt boundary with one Mg", "site": "in place of one Ni, 0.0 Å from site 3, 12 neighbours at 2.61–2.68 Å and the next at 3.41", "energy_from_the_grain_eV": -0.675, "dft_version": "0.2.0", "k_mesh": [5, 4, 2], "energy_eV": -510457.1633552521, "stress_GPa": [[1.0651, -0.0, -0.1386], [-0.0, 2.2855, -0.0714], [-0.1386, -0.0714, -1.8954]], "total_site_moment_bohr_magnetons": 70.08, "start_made_by": "relaxation in the learned potential PET-OMat", "start_angstrom": {"symbols": ["Ni", "Ni", "Ni", "Ni", "Ni", "Ni", "Ni", "Ni", "Ni", "Ni", "Ni", "Ni", "Ni", "Ni", "Ni", "Ni", "Ni", "Ni", "Ni", "Ni", "Ni", "Ni", "Ni", "Ni", "Ni", "Ni", "Ni", "Ni", "Ni", "Ni", "Ni", "Ni", "Ni", "Ni", "Ni", "Ni", "Ni", "Ni", "Ni", "Ni", "Ni", "Ni", "Ni", "Ni", "Ni", "Ni", "Ni", "Ni", "Ni", "Ni", "Ni", "Ni", "Ni", "Ni", "Ni", "Mg", "Ni", "Ni", "Ni", "Ni", "Ni", "Ni", "Ni", "Ni", "Ni", "Ni", "Ni", "Ni", "Ni", "Ni", "Ni", "Ni", "Ni", "Ni", "Ni", "Ni", "Ni", "Ni", "Ni", "Ni", "Ni", "Ni", "Ni", "Ni", "Ni", "Ni", "Ni", "Ni"], "cell": [[6.9568, 0.0, 0.0], [0.0, 7.777939, 0.0], [-0.028987, 1.490772, 17.769768]], "positions": [[1.659574, 1.996017, 14.02182], [3.466069, 3.498225, 14.533848], [1.727726, 5.069969, 15.412215], [1.726858, 2.773446, 16.251435], [3.463994, 4.3054, 16.925532], [6.941345, 2.004059, 17.770986], [1.748421, 2.054546, 0.857905], [3.490485, 3.60918, 1.376555], [3.485168, 1.229118, 2.482335], [1.741341, 2.013981, 4.119698], [1.741742, 7.463168, 3.562124], [6.947849, 8.21284, 12.910607], [1.663856, 2.010785, 11.811699], [3.473826, 3.514512, 11.267426], [3.475397, 1.229725, 10.386804], [1.739229, 2.7919, 9.58636], [1.740984, 8.228873, 8.831703], [3.477157, 2.00849, 8.061021], [1.739551, 3.566753, 7.274846], [1.738882, 1.231895, 6.501178], [3.479112, 2.776378, 5.761822], [3.479718, 0.474482, 4.954917], [3.465431, 5.831159, 14.016872], [5.230668, 7.417885, 14.627194], [3.464988, 8.992095, 15.439264], [3.464467, 6.667224, 16.228973], [5.197239, 8.197363, 16.95411], [1.72936, 5.890221, 17.758762], [3.490653, 5.940271, 0.851437], [5.229661, 7.504867, 1.390328], [5.221774, 5.115169, 2.47762], [3.481063, 5.901152, 4.126854], [3.480005, 3.578547, 3.552896], [1.719609, 4.344619, 12.908457], [3.474166, 5.842641, 11.811481], [5.238762, 7.437044, 11.174455], [5.210695, 5.086867, 10.410628], [3.475784, 6.687722, 9.604854], [3.476366, 4.334267, 8.856949], [5.210339, 5.888114, 8.081031], [3.47783, 7.453287, 7.278374], [3.478572, 5.117816, 6.511053], [5.217657, 6.661144, 5.771122], [5.219895, 4.363667, 4.951692], [5.27221, 1.996938, 14.022276], [6.94485, 3.574289, 14.587523], [5.202441, 5.069662, 15.411915], [5.201992, 2.773338, 16.251919], [6.942108, 4.302868, 16.945451], [3.463007, 2.015796, 17.782069], [5.232397, 2.054638, 0.858786], [6.969549, 3.620327, 1.379681], [6.964854, 1.226836, 2.481061], [5.22058, 2.014014, 4.119068], [5.218165, 7.463625, 3.562227], [3.470194, 8.260443, 12.908962], [5.28354, 2.010851, 11.811887], [6.95238, 3.592043, 11.208099], [6.953315, 1.201123, 10.375852], [5.212253, 2.792031, 9.586504], [5.211938, 8.228713, 8.831863], [6.955434, 2.003243, 8.070566], [5.216211, 3.566835, 7.274945], [5.218126, 1.231816, 6.500982], [6.957455, 2.775689, 5.764994], [6.958376, 0.474018, 4.953043], [6.943727, 5.875529, 14.010276], [1.701345, 7.41793, 14.626671], [6.943307, 8.963041, 15.449575], [6.942684, 6.647899, 16.268548], [1.730298, 8.19731, 16.953916], [5.196481, 5.889788, 17.758914], [6.968589, 5.94309, 0.860013], [1.752114, 7.504651, 1.389938], [1.749701, 5.115964, 2.478], [6.959204, 5.901649, 4.121581], [6.958461, 3.576334, 3.553431], [5.219881, 4.343732, 12.908613], [6.952558, 5.888659, 11.819709], [1.709462, 7.43663, 11.173951], [1.739521, 5.086521, 10.410796], [6.954187, 6.663926, 9.568553], [6.955061, 4.333979, 8.837762], [1.743588, 5.888049, 8.080944], [6.956211, 7.454506, 7.273181], [6.956824, 5.120077, 6.507779], [1.74046, 6.661153, 5.77113], [1.739922, 4.36391, 4.951672]]}, "relaxed_by_dft_angstrom": {"symbols": ["Ni", "Ni", "Ni", "Ni", "Ni", "Ni", "Ni", "Ni", "Ni", "Ni", "Ni", "Ni", "Ni", "Ni", "Ni", "Ni", "Ni", "Ni", "Ni", "Ni", "Ni", "Ni", "Ni", "Ni", "Ni", "Ni", "Ni", "Ni", "Ni", "Ni", "Ni", "Ni", "Ni", "Ni", "Ni", "Ni", "Ni", "Ni", "Ni", "Ni", "Ni", "Ni", "Ni", "Ni", "Ni", "Ni", "Ni", "Ni", "Ni", "Ni", "Ni", "Ni", "Ni", "Ni", "Ni", "Mg", "Ni", "Ni", "Ni", "Ni", "Ni", "Ni", "Ni", "Ni", "Ni", "Ni", "Ni", "Ni", "Ni", "Ni", "Ni", "Ni", "Ni", "Ni", "Ni", "Ni", "Ni", "Ni", "Ni", "Ni", "Ni", "Ni", "Ni", "Ni", "Ni", "Ni", "Ni", "Ni"], "cell": [[6.9568, 0.0, 0.0], [0.0, 7.777939, 0.0], [-0.028987, 1.490772, 17.769768]], "positions": [[1.6541, 2.00101, 14.021498], [3.466001, 3.494916, 14.52881], [1.729405, 5.070903, 15.411771], [1.727178, 2.774719, 16.252794], [3.463373, 4.302647, 16.924237], [6.940746, 2.003928, 17.770046], [1.749967, 2.05121, 0.859407], [3.490716, 3.605487, 1.37721], [3.485922, 1.226086, 2.480246], [1.74218, 2.015745, 4.118099], [1.741882, 7.465017, 3.561654], [6.948202, 8.222158, 12.910772], [1.659929, 2.016128, 11.814023], [3.473887, 3.511931, 11.270976], [3.475093, 1.231364, 10.393737], [1.740506, 2.793796, 9.586678], [1.740988, 8.22921, 8.833783], [3.477208, 2.007933, 8.061654], [1.740093, 3.567062, 7.274554], [1.738836, 1.23167, 6.501756], [3.479321, 2.7763, 5.762046], [3.480218, 0.475747, 4.953467], [3.465355, 5.829549, 14.017973], [5.233103, 7.411321, 14.631316], [3.464613, 8.993433, 15.433097], [3.463875, 6.667539, 16.229829], [5.197624, 8.196742, 16.951284], [1.728238, 5.888704, 17.759342], [3.490144, 5.937619, 0.851192], [5.229654, 7.499707, 1.389401], [5.221155, 5.113171, 2.477358], [3.481318, 5.902984, 4.1248], [3.480934, 3.57986, 3.553995], [1.711678, 4.349304, 12.908885], [3.474378, 5.840116, 11.811945], [5.241263, 7.431097, 11.169615], [5.209217, 5.087365, 10.411837], [3.475845, 6.688394, 9.605638], [3.476456, 4.33297, 8.856682], [5.210725, 5.888573, 8.081234], [3.477975, 7.454163, 7.279294], [3.478619, 5.118678, 6.509136], [5.217328, 6.661962, 5.770405], [5.220813, 4.365431, 4.950684], [5.277682, 2.001602, 14.021506], [6.944394, 3.572417, 14.593529], [5.200062, 5.070732, 15.411625], [5.20036, 2.774661, 16.252818], [6.941683, 4.305158, 16.944451], [3.462288, 2.011926, 17.780959], [5.230248, 2.051209, 0.859249], [6.968979, 3.613734, 1.381321], [6.964271, 1.225718, 2.479059], [5.220621, 2.015748, 4.118212], [5.219784, 7.464981, 3.56167], [3.469956, 8.267767, 12.909534], [5.287908, 2.01556, 11.814022], [6.952294, 3.589484, 11.202755], [6.953402, 1.201419, 10.377321], [5.211366, 2.793829, 9.586734], [5.212101, 8.229132, 8.833857], [6.955568, 2.004338, 8.073073], [5.215978, 3.567052, 7.274578], [5.218534, 1.231622, 6.501829], [6.957664, 2.775944, 5.766059], [6.958615, 0.475993, 4.952459], [6.943843, 5.873472, 14.011881], [1.698214, 7.411468, 14.630745], [6.943145, 8.963201, 15.449726], [6.942231, 6.649868, 16.269406], [1.728936, 8.196661, 16.951218], [5.196507, 5.888783, 17.759316], [6.968515, 5.939676, 0.8617], [1.751643, 7.499679, 1.389374], [1.750588, 5.113134, 2.477269], [6.959784, 5.903864, 4.118462], [6.959274, 3.577323, 3.554889], [5.228012, 4.349372, 12.908618], [6.952778, 5.88756, 11.820135], [1.707159, 7.430982, 11.169066], [1.740725, 5.087191, 10.411922], [6.954275, 6.666268, 9.568972], [6.954921, 4.337606, 8.837639], [1.743525, 5.888575, 8.081236], [6.956441, 7.454984, 7.272499], [6.957091, 5.119664, 6.506017], [1.741153, 6.661971, 5.770362], [1.739651, 4.365369, 4.950637]]}}, {"cell": "Σ5(210) tilt boundary with one Mg", "site": "in place of one Ni, 0.4 Å from site 2, 15 neighbours at 2.45–3.15 Å and the next at 3.48", "energy_from_the_grain_eV": -0.589, "dft_version": "0.2.0", "k_mesh": [5, 4, 2], "energy_eV": -510457.0944797033, "stress_GPa": [[0.9525, 0.0029, -0.1399], [0.0029, 1.9931, 0.4837], [-0.1399, 0.4837, -0.9588]], "total_site_moment_bohr_magnetons": 70.15, "start_made_by": "relaxation in the learned potential PET-OMat", "start_angstrom": {"symbols": ["Ni", "Mg", "Ni", "Ni", "Ni", "Ni", "Ni", "Ni", "Ni", "Ni", "Ni", "Ni", "Ni", "Ni", "Ni", "Ni", "Ni", "Ni", "Ni", "Ni", "Ni", "Ni", "Ni", "Ni", "Ni", "Ni", "Ni", "Ni", "Ni", "Ni", "Ni", "Ni", "Ni", "Ni", "Ni", "Ni", "Ni", "Ni", "Ni", "Ni", "Ni", "Ni", "Ni", "Ni", "Ni", "Ni", "Ni", "Ni", "Ni", "Ni", "Ni", "Ni", "Ni", "Ni", "Ni", "Ni", "Ni", "Ni", "Ni", "Ni", "Ni", "Ni", "Ni", "Ni", "Ni", "Ni", "Ni", "Ni", "Ni", "Ni", "Ni", "Ni", "Ni", "Ni", "Ni", "Ni", "Ni", "Ni", "Ni", "Ni", "Ni", "Ni", "Ni", "Ni", "Ni", "Ni", "Ni", "Ni"], "cell": [[6.9568, 0.0, 0.0], [0.0, 7.777939, 0.0], [-0.028987, 1.490772, 17.769768]], "positions": [[1.594526, 1.776086, 14.03477], [3.469583, 3.361333, 14.176942], [1.730707, 4.978942, 15.40249], [1.719642, 2.664747, 16.222846], [3.463966, 4.190398, 16.907238], [6.941366, 1.903846, 17.789267], [1.754291, 1.951105, 0.822844], [3.49107, 3.499198, 1.387366], [3.485371, 1.199804, 2.477488], [1.743034, 2.054636, 4.12011], [1.740288, 7.510239, 3.567621], [6.948769, 8.158687, 12.891736], [1.741528, 2.117345, 11.873101], [3.473908, 3.659353, 11.249051], [3.475293, 1.304531, 10.44107], [1.741463, 2.870038, 9.61296], [1.739086, 8.307573, 8.866729], [3.476979, 2.073558, 8.095098], [1.738874, 3.630948, 7.291056], [1.738866, 1.292427, 6.520014], [3.479, 2.828784, 5.776505], [3.479979, 0.522725, 4.96362], [3.464692, 5.84435, 14.008846], [5.212316, 7.308614, 14.577269], [3.464887, 8.845672, 15.402643], [3.463976, 6.533132, 16.248334], [5.181831, 8.083409, 16.951362], [1.726469, 5.780606, 17.762901], [3.490343, 5.834853, 0.853191], [5.220354, 7.405032, 1.393291], [5.227532, 5.084423, 2.482417], [3.481061, 5.943916, 4.116145], [3.480448, 3.620716, 3.563286], [1.626797, 4.478518, 12.832676], [3.473791, 5.966989, 11.835294], [5.194609, 7.543665, 11.247503], [5.211502, 5.188763, 10.402438], [3.475691, 6.768908, 9.604489], [3.476359, 4.417073, 8.852265], [5.215672, 5.967272, 8.084039], [3.477819, 7.522963, 7.290152], [3.478512, 5.181518, 6.513181], [5.2187, 6.718544, 5.774436], [5.219979, 4.410529, 4.962043], [5.337895, 1.770935, 14.03539], [6.942555, 3.465171, 14.53051], [5.199293, 4.980125, 15.402364], [5.208762, 2.664392, 16.222274], [6.941826, 4.19852, 16.919954], [3.462948, 1.904577, 17.741327], [5.226423, 1.950969, 0.822461], [6.969405, 3.506009, 1.383464], [6.963736, 1.203107, 2.481025], [5.218963, 2.054669, 4.120295], [5.220416, 7.510421, 3.567625], [3.468945, 8.292347, 12.935174], [5.206791, 2.118269, 11.87402], [6.952161, 3.639626, 11.198547], [6.953151, 1.288848, 10.447055], [5.209737, 2.869984, 9.613049], [5.213738, 8.30733, 8.866828], [6.95529, 2.073273, 8.101385], [5.216712, 3.630999, 7.291081], [5.218051, 1.292345, 6.520076], [6.957396, 2.828115, 5.779248], [6.958458, 0.524305, 4.96246], [6.945257, 5.80032, 14.022478], [1.719205, 7.311107, 14.577772], [6.943837, 8.838237, 15.511714], [6.942851, 6.552601, 16.262649], [1.745684, 8.083261, 16.951966], [5.199386, 5.780668, 17.762781], [6.9685, 5.84373, 0.848963], [1.761634, 7.404948, 1.393384], [1.74327, 5.084706, 2.482501], [6.959398, 5.942873, 4.116885], [6.958812, 3.616502, 3.56396], [5.312943, 4.480835, 12.830142], [6.952513, 5.997513, 11.8041], [1.752799, 7.543536, 11.246399], [1.73854, 5.188255, 10.403014], [6.954149, 6.772301, 9.595206], [6.954821, 4.416517, 8.850692], [1.738309, 5.96718, 8.084221], [6.956285, 7.524727, 7.28838], [6.956891, 5.181421, 6.514394], [1.739408, 6.718481, 5.774531], [1.740141, 4.410526, 4.961999]]}, "relaxed_by_dft_angstrom": {"symbols": ["Ni", "Mg", "Ni", "Ni", "Ni", "Ni", "Ni", "Ni", "Ni", "Ni", "Ni", "Ni", "Ni", "Ni", "Ni", "Ni", "Ni", "Ni", "Ni", "Ni", "Ni", "Ni", "Ni", "Ni", "Ni", "Ni", "Ni", "Ni", "Ni", "Ni", "Ni", "Ni", "Ni", "Ni", "Ni", "Ni", "Ni", "Ni", "Ni", "Ni", "Ni", "Ni", "Ni", "Ni", "Ni", "Ni", "Ni", "Ni", "Ni", "Ni", "Ni", "Ni", "Ni", "Ni", "Ni", "Ni", "Ni", "Ni", "Ni", "Ni", "Ni", "Ni", "Ni", "Ni", "Ni", "Ni", "Ni", "Ni", "Ni", "Ni", "Ni", "Ni", "Ni", "Ni", "Ni", "Ni", "Ni", "Ni", "Ni", "Ni", "Ni", "Ni", "Ni", "Ni", "Ni", "Ni", "Ni", "Ni"], "cell": [[6.9568, 0.0, 0.0], [0.0, 7.777939, 0.0], [-0.028987, 1.490772, 17.769768]], "positions": [[1.591444, 1.793274, 14.034844], [3.467617, 3.367948, 14.169135], [1.733361, 4.988773, 15.399347], [1.716197, 2.666726, 16.231654], [3.463502, 4.191663, 16.906212], [6.940804, 1.907877, 17.787278], [1.753434, 1.959062, 0.827192], [3.4909, 3.506999, 1.385973], [3.485641, 1.200648, 2.475745], [1.742275, 2.050209, 4.120636], [1.741226, 7.506367, 3.566705], [6.947572, 8.160055, 12.89053], [1.740387, 2.104542, 11.871395], [3.474052, 3.642068, 11.247811], [3.47467, 1.296747, 10.440782], [1.7412, 2.86724, 9.612522], [1.738584, 8.304529, 8.869494], [3.476963, 2.07068, 8.096655], [1.739076, 3.629071, 7.29251], [1.739306, 1.290747, 6.521306], [3.479208, 2.82842, 5.777775], [3.480251, 0.520982, 4.962838], [3.465319, 5.874802, 14.009118], [5.217834, 7.325309, 14.570255], [3.46475, 8.848671, 15.40491], [3.463817, 6.537271, 16.250606], [5.183497, 8.083528, 16.950019], [1.724287, 5.784672, 17.762834], [3.490177, 5.843831, 0.853003], [5.220662, 7.408376, 1.39137], [5.226183, 5.082286, 2.480609], [3.481309, 5.938532, 4.114356], [3.4811, 3.612337, 3.562983], [1.620141, 4.477838, 12.823025], [3.474513, 5.954357, 11.834726], [5.192953, 7.530748, 11.24838], [5.212929, 5.179323, 10.408182], [3.475573, 6.762815, 9.605512], [3.476265, 4.415423, 8.855833], [5.216168, 5.963575, 8.085947], [3.477928, 7.520218, 7.290676], [3.478613, 5.179978, 6.513934], [5.218632, 6.718253, 5.774687], [5.219617, 4.409081, 4.961027], [5.340701, 1.79179, 14.03508], [6.94396, 3.474551, 14.533156], [5.196418, 4.989273, 15.399281], [5.211444, 2.66671, 16.231407], [6.941665, 4.206261, 16.919707], [3.462474, 1.910089, 17.742403], [5.22703, 1.959041, 0.827066], [6.969318, 3.508549, 1.382081], [6.963777, 1.199285, 2.478869], [5.220382, 2.050222, 4.120685], [5.220862, 7.506307, 3.566761], [3.469815, 8.292164, 12.932884], [5.208371, 2.103936, 11.870922], [6.952386, 3.627274, 11.202234], [6.953404, 1.282939, 10.448849], [5.210248, 2.867073, 9.61231], [5.214155, 8.304559, 8.869375], [6.955453, 2.070041, 8.100486], [5.216733, 3.629095, 7.292523], [5.217901, 1.290752, 6.521316], [6.957588, 2.827665, 5.779242], [6.958668, 0.52229, 4.96213], [6.944445, 5.808313, 14.025352], [1.713689, 7.325824, 14.570271], [6.943408, 8.844492, 15.506872], [6.942268, 6.559831, 16.261017], [1.743329, 8.08337, 16.950114], [5.200737, 5.784799, 17.76289], [6.968489, 5.849529, 0.852283], [1.760997, 7.408289, 1.391396], [1.744882, 5.082255, 2.480622], [6.959753, 5.938768, 4.115732], [6.95953, 3.614077, 3.563546], [5.320045, 4.47625, 12.821173], [6.951765, 5.992629, 11.804522], [1.754397, 7.530784, 11.249376], [1.736654, 5.179519, 10.408924], [6.954311, 6.770531, 9.597003], [6.954846, 4.413472, 8.854918], [1.7379, 5.963503, 8.086002], [6.956365, 7.521748, 7.289076], [6.95699, 5.179335, 6.515898], [1.739793, 6.718252, 5.774703], [1.740933, 4.409062, 4.961078]]}}, {"cell": "Σ5(210) tilt boundary with one Mg", "site": "in place of one Ni, 0.4 Å from site 2, 15 neighbours at 2.46–3.22 Å and the next at 3.45", "energy_from_the_grain_eV": -0.544, "dft_version": "0.2.0", "k_mesh": [5, 4, 2], "energy_eV": -510457.0487687528, "stress_GPa": [[0.9893, -0.0025, -0.1383], [-0.0025, 1.9736, -0.5566], [-0.1383, -0.5566, -1.0406]], "total_site_moment_bohr_magnetons": 70.14, "start_made_by": "relaxation in the learned potential PET-OMat", "start_angstrom": {"symbols": ["Ni", "Ni", "Ni", "Ni", "Ni", "Ni", "Ni", "Ni", "Ni", "Ni", "Ni", "Ni", "Ni", "Ni", "Ni", "Ni", "Ni", "Ni", "Ni", "Ni", "Ni", "Ni", "Ni", "Ni", "Ni", "Ni", "Ni", "Ni", "Ni", "Ni", "Ni", "Mg", "Ni", "Ni", "Ni", "Ni", "Ni", "Ni", "Ni", "Ni", "Ni", "Ni", "Ni", "Ni", "Ni", "Ni", "Ni", "Ni", "Ni", "Ni", "Ni", "Ni", "Ni", "Ni", "Ni", "Ni", "Ni", "Ni", "Ni", "Ni", "Ni", "Ni", "Ni", "Ni", "Ni", "Ni", "Ni", "Ni", "Ni", "Ni", "Ni", "Ni", "Ni", "Ni", "Ni", "Ni", "Ni", "Ni", "Ni", "Ni", "Ni", "Ni", "Ni", "Ni", "Ni", "Ni", "Ni", "Ni"], "cell": [[6.9568, 0.0, 0.0], [0.0, 7.777939, 0.0], [-0.028987, 1.490772, 17.769768]], "positions": [[1.725033, 1.897806, 14.015575], [3.465447, 3.460643, 14.529372], [1.727061, 4.990873, 15.393018], [1.727581, 2.684472, 16.230967], [3.463097, 4.21342, 16.917163], [6.94081, 1.916564, 17.769726], [1.774207, 1.947211, 0.828073], [3.490463, 3.526893, 1.382958], [3.484749, 1.15058, 2.499084], [1.732197, 2.086801, 4.163578], [1.599626, 7.620718, 3.57716], [6.947941, 8.233303, 12.914119], [1.733837, 2.043897, 11.83945], [3.474197, 3.605458, 11.251183], [3.475355, 1.257914, 10.436208], [1.734319, 2.851277, 9.617624], [1.740621, 8.285675, 8.877458], [3.477505, 2.068545, 8.114392], [1.744102, 3.640762, 7.303036], [1.756338, 1.304728, 6.549016], [3.479518, 2.863667, 5.796957], [3.480537, 0.558303, 4.959521], [3.464776, 5.789897, 14.005883], [5.206225, 7.351327, 14.529894], [3.464505, 8.884897, 15.403706], [3.463539, 6.575108, 16.216585], [5.19837, 8.108384, 16.921069], [1.724434, 5.790675, 17.7286], [3.490195, 5.830495, 0.828516], [5.222232, 7.373175, 1.408601], [5.343546, 5.001399, 2.399058], [3.484377, 6.042189, 3.77086], [3.479632, 3.553853, 3.555678], [1.731409, 4.343787, 12.906228], [3.47486, 5.931401, 11.831577], [5.213515, 7.493841, 11.257277], [5.216436, 5.149854, 10.427252], [3.475964, 6.738849, 9.611829], [3.476809, 4.399509, 8.876686], [5.212158, 5.957089, 8.092581], [3.478129, 7.516475, 7.286534], [3.478912, 5.198351, 6.508751], [5.220609, 6.736171, 5.773073], [5.211271, 4.421455, 4.96089], [5.205114, 1.898389, 14.015369], [6.944366, 3.458761, 14.524316], [5.201795, 4.990725, 15.392374], [5.199682, 2.684315, 16.231245], [6.941448, 4.208911, 16.901882], [3.46208, 1.896452, 17.760596], [5.20518, 1.946941, 0.828013], [6.967911, 3.48306, 1.348456], [6.964638, 1.297891, 2.452571], [5.229663, 2.088347, 4.162787], [5.36391, 7.624038, 3.577213], [3.469419, 8.232923, 12.912698], [5.215326, 2.043493, 11.839441], [6.952438, 3.606665, 11.25193], [6.953886, 1.257831, 10.43357], [5.217902, 2.85137, 9.617606], [5.212881, 8.285428, 8.877483], [6.95566, 2.067366, 8.107213], [5.212358, 3.641023, 7.303071], [5.201477, 1.304457, 6.548805], [6.957785, 2.850961, 5.806567], [6.959046, 0.565006, 5.065653], [6.943524, 5.783942, 14.00741], [1.724847, 7.351351, 14.53038], [6.94267, 8.888909, 15.412128], [6.941994, 6.575537, 16.210945], [1.727774, 8.10817, 16.921172], [5.199911, 5.790523, 17.727743], [6.968283, 5.851668, 0.770324], [1.75847, 7.372522, 1.408797], [1.628542, 5.000187, 2.40154], [6.958757, 5.938051, 4.141929], [6.959836, 3.612502, 3.569062], [5.207379, 4.343144, 12.906279], [6.952955, 5.931578, 11.835317], [1.734784, 7.493716, 11.257345], [1.734558, 5.149518, 10.427669], [6.95462, 6.73704, 9.618404], [6.955286, 4.401969, 8.863871], [1.742435, 5.956813, 8.092633], [6.956627, 7.521274, 7.326593], [6.957022, 5.191989, 6.522142], [1.73812, 6.735916, 5.773225], [1.749424, 4.42199, 4.961353]]}, "relaxed_by_dft_angstrom": {"symbols": ["Ni", "Ni", "Ni", "Ni", "Ni", "Ni", "Ni", "Ni", "Ni", "Ni", "Ni", "Ni", "Ni", "Ni", "Ni", "Ni", "Ni", "Ni", "Ni", "Ni", "Ni", "Ni", "Ni", "Ni", "Ni", "Ni", "Ni", "Ni", "Ni", "Ni", "Ni", "Mg", "Ni", "Ni", "Ni", "Ni", "Ni", "Ni", "Ni", "Ni", "Ni", "Ni", "Ni", "Ni", "Ni", "Ni", "Ni", "Ni", "Ni", "Ni", "Ni", "Ni", "Ni", "Ni", "Ni", "Ni", "Ni", "Ni", "Ni", "Ni", "Ni", "Ni", "Ni", "Ni", "Ni", "Ni", "Ni", "Ni", "Ni", "Ni", "Ni", "Ni", "Ni", "Ni", "Ni", "Ni", "Ni", "Ni", "Ni", "Ni", "Ni", "Ni", "Ni", "Ni", "Ni", "Ni", "Ni", "Ni"], "cell": [[6.9568, 0.0, 0.0], [0.0, 7.777939, 0.0], [-0.028987, 1.490772, 17.769768]], "positions": [[1.725718, 1.907834, 14.015501], [3.465524, 3.470146, 14.528367], [1.726357, 4.996707, 15.393674], [1.726475, 2.686615, 16.233848], [3.462681, 4.217031, 16.917702], [6.940529, 1.918893, 17.770325], [1.77573, 1.954796, 0.830469], [3.490491, 3.533284, 1.383346], [3.485856, 1.149283, 2.496771], [1.727999, 2.079646, 4.156306], [1.599177, 7.612579, 3.577628], [6.947802, 8.233514, 12.914051], [1.73325, 2.038156, 11.838239], [3.474155, 3.598644, 11.253632], [3.475318, 1.253577, 10.437083], [1.735289, 2.850237, 9.617662], [1.739716, 8.284739, 8.876982], [3.477455, 2.066872, 8.113679], [1.742805, 3.639109, 7.30304], [1.755769, 1.304989, 6.547769], [3.479427, 2.864543, 5.797071], [3.480437, 0.558492, 4.960155], [3.465149, 5.79826, 14.006743], [5.205088, 7.360166, 14.531648], [3.464277, 8.890923, 15.403755], [3.463159, 6.576959, 16.220849], [5.198024, 8.110231, 16.920374], [1.723031, 5.795626, 17.732945], [3.489981, 5.842931, 0.825316], [5.224649, 7.379394, 1.408112], [5.348658, 4.996823, 2.387109], [3.483266, 6.039967, 3.759536], [3.480552, 3.532042, 3.555071], [1.730428, 4.343686, 12.907082], [3.474758, 5.926026, 11.831548], [5.21332, 7.486563, 11.25902], [5.216707, 5.145382, 10.429147], [3.476216, 6.736959, 9.611762], [3.47677, 4.397282, 8.879385], [5.213498, 5.954647, 8.09535], [3.478372, 7.515101, 7.284415], [3.479018, 5.197278, 6.513981], [5.22492, 6.736107, 5.77814], [5.208814, 4.418217, 4.95826], [5.204595, 1.907753, 14.015533], [6.943914, 3.467604, 14.524078], [5.202322, 4.996648, 15.393651], [5.20017, 2.686576, 16.233799], [6.941401, 4.209128, 16.903392], [3.461765, 1.900564, 17.760804], [5.203509, 1.954845, 0.829604], [6.967861, 3.481828, 1.348474], [6.963618, 1.29314, 2.44971], [5.234594, 2.080245, 4.156004], [5.364392, 7.614181, 3.577823], [3.469484, 8.234812, 12.911481], [5.216323, 2.038261, 11.838278], [6.952608, 3.599551, 11.253546], [6.953674, 1.254011, 10.434524], [5.217111, 2.85027, 9.61764], [5.213798, 8.284781, 8.876925], [6.955819, 2.066001, 8.108408], [5.213772, 3.639017, 7.303054], [5.202158, 1.304978, 6.547495], [6.957956, 2.845839, 5.803139], [6.95911, 0.565104, 5.061545], [6.943499, 5.795335, 14.009326], [1.725853, 7.360175, 14.531591], [6.942791, 8.892789, 15.409715], [6.941856, 6.578404, 16.21686], [1.727633, 8.110137, 16.920665], [5.200737, 5.795763, 17.732176], [6.968299, 5.857307, 0.775178], [1.756123, 7.378718, 1.408678], [1.623351, 4.995139, 2.389153], [6.959475, 5.934766, 4.140903], [6.960193, 3.611349, 3.571142], [5.208548, 4.343811, 12.907011], [6.953219, 5.925866, 11.835243], [1.734989, 7.486551, 11.258998], [1.733925, 5.145367, 10.429145], [6.954539, 6.737274, 9.619315], [6.95522, 4.40135, 8.864401], [1.741373, 5.954635, 8.095379], [6.956583, 7.519712, 7.325616], [6.957199, 5.185573, 6.522798], [1.734031, 6.736102, 5.77837], [1.752221, 4.418842, 4.958469]]}}, {"cell": "clean Σ9(221) tilt boundary", "dft_version": "0.2.0", "k_mesh": [5, 5, 2], "energy_eV": -561138.5082560682, "stress_GPa": [[1.4584, -0.0, 0.0], [-0.0, -0.1694, -0.0], [0.0, -0.0, -0.5328]], "total_site_moment_bohr_magnetons": 76.3, "start_made_by": "relaxation in the learned potential PET-OMat", "start_angstrom": {"symbols": ["Ni", "Ni", "Ni", "Ni", "Ni", "Ni", "Ni", "Ni", "Ni", "Ni", "Ni", "Ni", "Ni", "Ni", "Ni", "Ni", "Ni", "Ni", "Ni", "Ni", "Ni", "Ni", "Ni", "Ni", "Ni", "Ni", "Ni", "Ni", "Ni", "Ni", "Ni", "Ni", "Ni", "Ni", "Ni", "Ni", "Ni", "Ni", "Ni", "Ni", "Ni", "Ni", "Ni", "Ni", "Ni", "Ni", "Ni", "Ni", "Ni", "Ni", "Ni", "Ni", "Ni", "Ni", "Ni", "Ni", "Ni", "Ni", "Ni", "Ni", "Ni", "Ni", "Ni", "Ni", "Ni", "Ni", "Ni", "Ni", "Ni", "Ni", "Ni", "Ni", "Ni", "Ni", "Ni", "Ni", "Ni", "Ni", "Ni", "Ni", "Ni", "Ni", "Ni", "Ni", "Ni", "Ni", "Ni", "Ni", "Ni", "Ni", "Ni", "Ni", "Ni", "Ni", "Ni", "Ni"], "cell": [[7.378801, -0.0, -0.0], [0.0, 7.378801, -0.0], [0.0, 0.0, 19.057389]], "positions": [[3.07473, 4.954453, 14.376013], [4.304531, 1.265053, 15.427289], [3.07473, 3.251976, 15.909833], [4.304531, 5.379614, 16.408877], [3.07473, 7.372618, 17.054974], [4.304531, 2.057032, 17.678856], [3.07473, 4.133414, 18.191449], [4.304531, 6.157367, 18.790021], [0.61513, 0.814702, 0.331964], [1.84493, 2.904012, 0.885254], [0.61513, 4.940148, 1.484586], [1.84493, 6.964101, 2.083158], [0.61513, 1.661682, 2.595752], [1.84493, 3.724896, 3.219634], [0.61513, 5.717901, 3.86573], [1.84493, 0.466738, 4.364774], [1.84493, 6.941376, 13.893469], [3.07473, 1.690213, 13.394425], [1.84493, 3.683218, 12.748328], [3.07473, 5.746432, 12.124446], [1.84493, 0.444014, 11.611853], [3.07473, 2.467966, 11.013281], [1.84493, 4.504102, 10.413949], [3.07473, 6.593412, 9.860659], [1.84493, 1.250748, 9.261327], [3.07473, 3.2747, 8.662755], [1.84493, 5.351082, 8.150161], [3.07473, 0.035496, 7.526279], [1.84493, 2.0285, 6.880183], [3.07473, 4.156139, 6.381139], [1.84493, 6.143061, 5.898594], [3.07473, 2.453661, 4.847318], [5.534331, 4.954453, 14.376013], [6.764131, 1.265053, 15.427289], [5.534331, 3.251976, 15.909833], [6.764131, 5.379614, 16.408877], [5.534331, 7.372618, 17.054974], [6.764131, 2.057032, 17.678856], [5.534331, 4.133414, 18.191449], [6.764131, 6.157367, 18.790021], [3.07473, 0.814702, 0.331964], [4.304531, 2.904012, 0.885254], [3.07473, 4.940148, 1.484586], [4.304531, 6.964101, 2.083158], [3.07473, 1.661682, 2.595752], [4.304531, 3.724896, 3.219634], [3.07473, 5.717901, 3.86573], [4.304531, 0.466738, 4.364774], [4.304531, 6.941376, 13.893469], [5.534331, 1.690213, 13.394425], [4.304531, 3.683218, 12.748328], [5.534331, 5.746432, 12.124446], [4.304531, 0.444014, 11.611853], [5.534331, 2.467966, 11.013281], [4.304531, 4.504102, 10.413949], [5.534331, 6.593412, 9.860659], [4.304531, 1.250748, 9.261327], [5.534331, 3.2747, 8.662755], [4.304531, 5.351082, 8.150161], [5.534331, 0.035496, 7.526279], [4.304531, 2.0285, 6.880183], [5.534331, 4.156139, 6.381139], [4.304531, 6.143061, 5.898594], [5.534331, 2.453661, 4.847318], [0.61513, 4.954453, 14.376013], [1.84493, 1.265053, 15.427289], [0.61513, 3.251976, 15.909833], [1.84493, 5.379614, 16.408877], [0.61513, 7.372618, 17.054974], [1.84493, 2.057032, 17.678856], [0.61513, 4.133414, 18.191449], [1.84493, 6.157367, 18.790021], [5.534331, 0.814702, 0.331964], [6.764131, 2.904012, 0.885254], [5.534331, 4.940148, 1.484586], [6.764131, 6.964101, 2.083158], [5.534331, 1.661682, 2.595752], [6.764131, 3.724896, 3.219634], [5.534331, 5.717901, 3.86573], [6.764131, 0.466738, 4.364774], [6.764131, 6.941376, 13.893469], [0.61513, 1.690213, 13.394425], [6.764131, 3.683218, 12.748328], [0.61513, 5.746432, 12.124446], [6.764131, 0.444014, 11.611853], [0.61513, 2.467966, 11.013281], [6.764131, 4.504102, 10.413949], [0.61513, 6.593412, 9.860659], [6.764131, 1.250748, 9.261327], [0.61513, 3.2747, 8.662755], [6.764131, 5.351082, 8.150161], [0.61513, 0.035496, 7.526279], [6.764131, 2.0285, 6.880183], [0.61513, 4.156139, 6.381139], [6.764131, 6.143061, 5.898594], [0.61513, 2.453661, 4.847318]]}, "relaxed_by_dft_angstrom": {"symbols": ["Ni", "Ni", "Ni", "Ni", "Ni", "Ni", "Ni", "Ni", "Ni", "Ni", "Ni", "Ni", "Ni", "Ni", "Ni", "Ni", "Ni", "Ni", "Ni", "Ni", "Ni", "Ni", "Ni", "Ni", "Ni", "Ni", "Ni", "Ni", "Ni", "Ni", "Ni", "Ni", "Ni", "Ni", "Ni", "Ni", "Ni", "Ni", "Ni", "Ni", "Ni", "Ni", "Ni", "Ni", "Ni", "Ni", "Ni", "Ni", "Ni", "Ni", "Ni", "Ni", "Ni", "Ni", "Ni", "Ni", "Ni", "Ni", "Ni", "Ni", "Ni", "Ni", "Ni", "Ni", "Ni", "Ni", "Ni", "Ni", "Ni", "Ni", "Ni", "Ni", "Ni", "Ni", "Ni", "Ni", "Ni", "Ni", "Ni", "Ni", "Ni", "Ni", "Ni", "Ni", "Ni", "Ni", "Ni", "Ni", "Ni", "Ni", "Ni", "Ni", "Ni", "Ni", "Ni", "Ni"], "cell": [[7.378801, 0.0, 0.0], [0.0, 7.378801, 0.0], [0.0, 0.0, 19.057389]], "positions": [[3.07473, 4.957067, 14.374823], [4.304531, 1.267666, 15.428479], [3.07473, 3.258985, 15.918489], [4.304531, 5.375549, 16.419784], [3.07473, 7.376169, 17.06123], [4.304531, 2.056796, 17.678115], [3.07473, 4.130511, 18.196071], [4.304531, 6.160526, 18.795124], [0.61513, 0.817953, 0.330651], [1.84493, 2.90076, 0.886568], [0.61513, 4.936989, 1.479484], [1.84493, 6.967003, 2.078536], [0.61513, 1.661918, 2.596492], [1.84493, 3.721346, 3.213377], [0.61513, 5.721965, 3.854824], [1.84493, 0.459728, 4.356119], [1.84493, 6.948386, 13.884813], [3.07473, 1.686149, 13.383518], [1.84493, 3.686769, 12.742072], [3.07473, 5.746197, 12.125187], [1.84493, 0.441111, 11.607231], [3.07473, 2.471125, 11.008178], [1.84493, 4.507354, 10.415262], [3.07473, 6.590161, 9.859345], [1.84493, 1.247589, 9.266429], [3.07473, 3.277603, 8.667377], [1.84493, 5.351318, 8.149421], [3.07473, 0.031945, 7.532536], [1.84493, 2.032565, 6.891089], [3.07473, 4.149129, 6.389794], [1.84493, 6.140448, 5.899784], [3.07473, 2.451047, 4.846129], [5.534331, 4.957067, 14.374823], [6.764131, 1.267666, 15.428479], [5.534331, 3.258985, 15.918489], [6.764131, 5.375549, 16.419784], [5.534331, 7.376169, 17.06123], [6.764131, 2.056796, 17.678115], [5.534331, 4.130511, 18.196071], [6.764131, 6.160526, 18.795124], [3.07473, 0.817953, 0.330651], [4.304531, 2.90076, 0.886568], [3.07473, 4.936989, 1.479484], [4.304531, 6.967003, 2.078536], [3.07473, 1.661918, 2.596492], [4.304531, 3.721346, 3.213377], [3.07473, 5.721965, 3.854824], [4.304531, 0.459728, 4.356119], [4.304531, 6.948386, 13.884813], [5.534331, 1.686149, 13.383518], [4.304531, 3.686769, 12.742072], [5.534331, 5.746197, 12.125187], [4.304531, 0.441111, 11.607231], [5.534331, 2.471125, 11.008178], [4.304531, 4.507354, 10.415262], [5.534331, 6.590161, 9.859345], [4.304531, 1.247589, 9.266429], [5.534331, 3.277603, 8.667377], [4.304531, 5.351318, 8.149421], [5.534331, 0.031945, 7.532536], [4.304531, 2.032565, 6.891089], [5.534331, 4.149129, 6.389794], [4.304531, 6.140448, 5.899784], [5.534331, 2.451047, 4.846129], [0.61513, 4.957067, 14.374823], [1.84493, 1.267666, 15.428479], [0.61513, 3.258985, 15.918489], [1.84493, 5.375549, 16.419784], [0.61513, 7.376169, 17.06123], [1.84493, 2.056796, 17.678115], [0.61513, 4.130511, 18.196071], [1.84493, 6.160526, 18.795124], [5.534331, 0.817953, 0.330651], [6.764131, 2.90076, 0.886568], [5.534331, 4.936989, 1.479484], [6.764131, 6.967003, 2.078536], [5.534331, 1.661918, 2.596492], [6.764131, 3.721346, 3.213377], [5.534331, 5.721965, 3.854824], [6.764131, 0.459728, 4.356119], [6.764131, 6.948386, 13.884813], [0.61513, 1.686149, 13.383518], [6.764131, 3.686769, 12.742072], [0.61513, 5.746197, 12.125187], [6.764131, 0.441111, 11.607231], [0.61513, 2.471125, 11.008178], [6.764131, 4.507354, 10.415262], [0.61513, 6.590161, 9.859345], [6.764131, 1.247589, 9.266429], [0.61513, 3.277603, 8.667377], [6.764131, 5.351318, 8.149421], [0.61513, 0.031945, 7.532536], [6.764131, 2.032565, 6.891089], [0.61513, 4.149129, 6.389794], [6.764131, 6.140448, 5.899784], [0.61513, 2.451047, 4.846129]]}}, {"cell": "Σ9(221) tilt boundary with one Mg", "site": "in place of one Ni, 0.3 Å from site 2, with like sites only 2.46 Å apart, 11 neighbours at 2.34–2.76 Å and the next at 3.10", "energy_from_the_grain_eV": -0.426, "dft_version": "0.2.0", "k_mesh": [5, 5, 2], "energy_eV": -557219.9645895937, "stress_GPa": [[0.6941, -0.0, -0.0], [-0.0, -1.1938, 0.3053], [-0.0, 0.3053, -1.3555]], "total_site_moment_bohr_magnetons": 74.46, "start_made_by": "relaxation in the learned potential PET-OMat", "start_angstrom": {"symbols": ["Ni", "Ni", "Ni", "Ni", "Ni", "Ni", "Ni", "Ni", "Ni", "Ni", "Ni", "Ni", "Ni", "Ni", "Ni", "Ni", "Ni", "Ni", "Ni", "Ni", "Ni", "Ni", "Ni", "Ni", "Ni", "Ni", "Ni", "Ni", "Ni", "Ni", "Ni", "Ni", "Ni", "Ni", "Ni", "Ni", "Ni", "Ni", "Ni", "Ni", "Ni", "Ni", "Ni", "Ni", "Ni", "Ni", "Ni", "Ni", "Ni", "Ni", "Ni", "Ni", "Ni", "Ni", "Ni", "Ni", "Ni", "Ni", "Ni", "Ni", "Ni", "Ni", "Ni", "Ni", "Ni", "Ni", "Mg", "Ni", "Ni", "Ni", "Ni", "Ni", "Ni", "Ni", "Ni", "Ni", "Ni", "Ni", "Ni", "Ni", "Ni", "Ni", "Ni", "Ni", "Ni", "Ni", "Ni", "Ni", "Ni", "Ni", "Ni", "Ni", "Ni", "Ni", "Ni", "Ni"], "cell": [[7.378801, 0.0, 0.0], [0.0, 7.378801, 0.0], [0.0, 0.0, 19.057389]], "positions": [[3.058532, 4.995405, 14.404082], [4.305475, 1.197553, 15.470851], [3.112476, 3.213743, 15.912927], [4.305475, 5.344253, 16.449148], [3.088179, 7.345352, 17.135026], [4.305475, 2.030061, 17.704191], [3.069748, 4.096344, 18.199051], [4.305475, 6.115311, 18.836923], [0.616074, 0.799968, 0.344996], [1.843746, 2.883325, 0.890632], [0.616074, 4.911718, 1.510538], [1.844499, 6.94591, 2.099722], [0.616074, 1.649942, 2.602011], [1.846274, 3.700445, 3.232787], [0.616074, 5.700138, 3.877502], [1.845223, 0.452677, 4.356197], [1.886524, 7.013215, 13.751568], [3.074345, 1.75627, 13.436978], [1.825604, 3.736064, 12.78356], [3.081846, 5.759386, 12.105189], [1.854362, 0.487917, 11.558579], [3.073402, 2.518668, 11.032702], [1.846654, 4.53493, 10.408049], [3.079981, 6.61855, 9.851549], [1.847109, 1.288078, 9.263237], [3.075992, 3.307345, 8.669359], [1.84731, 5.37399, 8.142868], [3.077129, 0.061755, 7.538134], [1.846152, 2.062822, 6.90344], [3.076519, 4.165481, 6.378167], [1.847145, 6.160622, 5.910857], [3.076879, 2.434624, 4.863753], [5.552417, 4.995405, 14.404082], [6.731733, 1.104997, 15.454761], [5.498474, 3.213743, 15.912927], [6.755035, 5.3708, 16.455158], [5.52277, 7.345352, 17.135026], [6.765919, 2.034274, 17.677035], [5.541202, 4.096344, 18.199051], [6.766764, 6.122225, 18.832675], [3.076183, 0.793213, 0.363634], [4.305475, 2.883218, 0.902248], [3.073715, 4.908785, 1.50558], [4.305475, 6.944713, 2.100269], [3.074908, 1.650669, 2.60992], [4.305475, 3.702791, 3.234238], [3.075911, 5.702285, 3.877441], [4.305475, 0.451208, 4.357815], [4.305475, 6.966786, 13.858318], [5.536605, 1.75627, 13.436978], [4.305475, 3.735301, 12.761567], [5.529103, 5.759386, 12.105189], [4.305475, 0.484982, 11.623085], [5.537547, 2.518668, 11.032702], [4.305475, 4.530947, 10.408076], [5.530969, 6.61855, 9.851549], [4.305475, 1.285226, 9.286453], [5.534958, 3.307345, 8.669359], [4.305475, 5.37281, 8.146263], [5.533821, 0.061755, 7.538134], [4.305475, 2.06044, 6.910591], [5.53443, 4.165481, 6.378167], [4.305475, 6.160512, 5.913288], [5.53407, 2.434624, 4.863753], [0.616074, 5.204974, 14.36768], [1.879217, 1.104997, 15.454761], [0.616074, 3.208024, 15.591254], [1.855914, 5.3708, 16.455158], [0.616074, 7.35036, 17.117036], [1.845031, 2.034274, 17.677035], [0.616074, 4.099122, 18.187267], [1.844185, 6.122225, 18.832675], [5.534766, 0.793213, 0.363634], [6.767204, 2.883325, 0.890632], [5.537234, 4.908785, 1.50558], [6.766451, 6.94591, 2.099722], [5.536042, 1.650669, 2.60992], [6.764676, 3.700445, 3.232787], [5.535038, 5.702285, 3.877441], [6.765727, 0.452677, 4.356197], [6.724426, 7.013215, 13.751568], [0.616074, 1.671711, 13.36113], [6.785345, 3.736064, 12.78356], [0.616074, 5.783481, 12.072956], [6.756587, 0.487917, 11.558579], [0.616074, 2.519117, 11.01635], [6.764295, 4.53493, 10.408049], [0.616074, 6.623254, 9.830237], [6.76384, 1.288078, 9.263237], [0.616074, 3.310694, 8.665431], [6.763639, 5.37399, 8.142868], [0.616074, 0.06368, 7.526394], [6.764798, 2.062822, 6.90344], [0.616074, 4.166484, 6.374478], [6.763804, 6.160622, 5.910857], [0.616074, 2.434412, 4.85994]]}, "relaxed_by_dft_angstrom": {"symbols": ["Ni", "Ni", "Ni", "Ni", "Ni", "Ni", "Ni", "Ni", "Ni", "Ni", "Ni", "Ni", "Ni", "Ni", "Ni", "Ni", "Ni", "Ni", "Ni", "Ni", "Ni", "Ni", "Ni", "Ni", "Ni", "Ni", "Ni", "Ni", "Ni", "Ni", "Ni", "Ni", "Ni", "Ni", "Ni", "Ni", "Ni", "Ni", "Ni", "Ni", "Ni", "Ni", "Ni", "Ni", "Ni", "Ni", "Ni", "Ni", "Ni", "Ni", "Ni", "Ni", "Ni", "Ni", "Ni", "Ni", "Ni", "Ni", "Ni", "Ni", "Ni", "Ni", "Ni", "Ni", "Ni", "Ni", "Mg", "Ni", "Ni", "Ni", "Ni", "Ni", "Ni", "Ni", "Ni", "Ni", "Ni", "Ni", "Ni", "Ni", "Ni", "Ni", "Ni", "Ni", "Ni", "Ni", "Ni", "Ni", "Ni", "Ni", "Ni", "Ni", "Ni", "Ni", "Ni", "Ni"], "cell": [[7.378801, 0.0, 0.0], [0.0, 7.378801, 0.0], [0.0, 0.0, 19.057389]], "positions": [[3.058944, 4.996688, 14.404342], [4.305475, 1.201937, 15.469076], [3.115649, 3.216615, 15.919288], [4.305475, 5.341609, 16.449569], [3.090314, 7.34675, 17.131856], [4.305475, 2.029077, 17.704696], [3.068027, 4.098604, 18.199519], [4.305475, 6.116156, 18.834921], [0.616074, 0.797378, 0.342559], [1.84252, 2.880575, 0.892572], [0.616074, 4.914697, 1.507869], [1.844475, 6.945412, 2.099972], [0.616074, 1.645776, 2.602008], [1.846005, 3.699725, 3.229829], [0.616074, 5.69879, 3.875851], [1.845462, 0.453822, 4.359037], [1.878302, 7.007685, 13.762686], [3.074124, 1.750489, 13.432755], [1.828019, 3.734579, 12.780274], [3.083253, 5.763331, 12.105788], [1.855238, 0.486596, 11.564354], [3.07363, 2.516521, 11.031201], [1.845507, 4.53496, 10.409681], [3.07988, 6.620936, 9.851582], [1.847429, 1.287798, 9.262048], [3.075955, 3.307597, 8.668614], [1.846947, 5.376282, 8.145332], [3.077032, 0.06258, 7.537288], [1.846069, 2.06438, 6.901672], [3.076295, 4.167545, 6.380575], [1.847191, 6.160513, 5.910163], [3.076362, 2.437835, 4.862233], [5.552006, 4.996688, 14.404342], [6.724422, 1.102701, 15.452908], [5.4953, 3.216615, 15.919288], [6.754324, 5.37633, 16.450405], [5.520635, 7.34675, 17.131856], [6.765929, 2.036518, 17.681048], [5.542923, 4.098604, 18.199519], [6.764829, 6.126252, 18.829321], [3.077337, 0.790879, 0.362283], [4.305475, 2.881658, 0.90104], [3.072497, 4.908767, 1.504247], [4.305475, 6.94348, 2.1009], [3.075157, 1.648018, 2.610048], [4.305475, 3.702259, 3.230793], [3.076086, 5.700311, 3.878432], [4.305475, 0.452573, 4.362184], [4.305475, 6.966447, 13.863082], [5.536826, 1.750489, 13.432755], [4.305475, 3.735229, 12.761027], [5.527696, 5.763331, 12.105788], [4.305475, 0.484523, 11.620521], [5.53732, 2.516521, 11.031201], [4.305475, 4.531245, 10.410109], [5.53107, 6.620936, 9.851582], [4.305475, 1.285658, 9.282583], [5.534994, 3.307597, 8.668614], [4.305475, 5.373895, 8.147783], [5.533918, 0.06258, 7.537288], [4.305475, 2.061615, 6.90781], [5.534655, 4.167545, 6.380575], [4.305475, 6.160245, 5.912969], [5.534587, 2.437835, 4.862233], [0.616074, 5.193454, 14.366063], [1.886527, 1.102701, 15.452908], [0.616074, 3.194501, 15.583376], [1.856625, 5.37633, 16.450405], [0.616074, 7.353916, 17.109366], [1.845021, 2.036518, 17.681048], [0.616074, 4.10668, 18.18989], [1.84612, 6.126252, 18.829321], [5.533613, 0.790879, 0.362283], [6.768429, 2.880575, 0.892572], [5.538452, 4.908767, 1.504247], [6.766475, 6.945412, 2.099972], [5.535793, 1.648018, 2.610048], [6.764944, 3.699725, 3.229829], [5.534863, 5.700311, 3.878432], [6.765487, 0.453822, 4.359037], [6.732648, 7.007685, 13.762686], [0.616074, 1.672852, 13.36504], [6.782931, 3.734579, 12.780274], [0.616074, 5.783181, 12.074438], [6.755712, 0.486596, 11.564354], [0.616074, 2.514017, 11.016646], [6.765443, 4.53496, 10.409681], [0.616074, 6.625708, 9.834402], [6.763521, 1.287798, 9.262048], [0.616074, 3.309626, 8.665726], [6.764003, 5.376282, 8.145332], [0.616074, 0.064181, 7.526608], [6.764881, 2.06438, 6.901672], [0.616074, 4.168423, 6.377488], [6.763758, 6.160513, 5.910163], [0.616074, 2.437542, 4.85866]]}}, {"cell": "Σ9(221) tilt boundary with one Mg", "site": "in place of one Ni, 0.2 Å from site 3, with like sites only 2.46 Å apart, 13 neighbours at 2.47–3.15 Å and the next at 3.55", "energy_from_the_grain_eV": -0.22, "dft_version": "0.2.0", "k_mesh": [5, 5, 2], "energy_eV": -557219.7505975344, "stress_GPa": [[0.3885, -0.0, -0.0], [-0.0, -0.7317, 0.4575], [-0.0, 0.4575, -1.7075]], "total_site_moment_bohr_magnetons": 74.59, "start_made_by": "relaxation in the learned potential PET-OMat", "start_angstrom": {"symbols": ["Ni", "Ni", "Ni", "Ni", "Ni", "Ni", "Ni", "Ni", "Ni", "Ni", "Ni", "Ni", "Ni", "Ni", "Ni", "Ni", "Ni", "Ni", "Ni", "Ni", "Ni", "Ni", "Ni", "Ni", "Ni", "Ni", "Ni", "Ni", "Mg", "Ni", "Ni", "Ni", "Ni", "Ni", "Ni", "Ni", "Ni", "Ni", "Ni", "Ni", "Ni", "Ni", "Ni", "Ni", "Ni", "Ni", "Ni", "Ni", "Ni", "Ni", "Ni", "Ni", "Ni", "Ni", "Ni", "Ni", "Ni", "Ni", "Ni", "Ni", "Ni", "Ni", "Ni", "Ni", "Ni", "Ni", "Ni", "Ni", "Ni", "Ni", "Ni", "Ni", "Ni", "Ni", "Ni", "Ni", "Ni", "Ni", "Ni", "Ni", "Ni", "Ni", "Ni", "Ni", "Ni", "Ni", "Ni", "Ni", "Ni", "Ni", "Ni", "Ni", "Ni", "Ni", "Ni", "Ni"], "cell": [[7.378801, 0.0, 0.0], [0.0, 7.378801, 0.0], [0.0, 0.0, 19.057389]], "positions": [[3.076045, 4.937828, 14.38292], [4.306665, 1.290771, 15.426466], [3.076837, 3.273312, 15.936701], [4.30584, 5.405428, 16.411586], [3.075447, 7.40298, 17.051992], [4.306832, 2.078783, 17.680234], [3.076611, 4.161641, 18.190544], [4.305186, 6.195907, 18.784714], [0.614828, 0.845384, 0.322453], [1.845874, 2.935926, 0.874346], [0.616229, 4.980765, 1.460758], [1.845874, 6.996628, 2.060243], [0.613876, 1.698647, 2.57347], [1.845874, 3.771691, 3.181515], [0.618967, 5.761861, 3.865062], [1.845874, 0.511464, 4.310502], [1.845874, 6.931316, 13.924987], [3.076643, 1.659512, 13.386075], [1.845874, 3.658515, 12.757477], [3.074723, 5.71691, 12.153428], [1.845874, 0.404596, 11.645427], [3.076517, 2.441406, 11.025469], [1.845874, 4.466194, 10.432975], [3.075937, 6.540816, 9.901927], [1.845874, 1.200875, 9.322357], [3.081836, 3.241781, 8.677096], [1.845874, 5.297092, 8.169007], [3.117688, -0.067571, 7.636338], [1.845874, 1.873004, 6.803841], [3.080232, 4.185212, 6.383997], [1.845874, 6.215229, 5.920158], [3.108958, 2.540395, 4.780465], [5.535275, 4.943287, 14.379927], [6.763885, 1.290771, 15.426466], [5.535275, 3.274469, 15.932232], [6.764709, 5.405428, 16.411586], [5.535275, 7.403548, 17.057544], [6.763718, 2.078783, 17.680234], [5.535275, 4.163663, 18.187453], [6.765363, 6.195907, 18.784714], [3.076921, 0.845384, 0.322453], [4.308172, 2.935654, 0.875187], [3.07552, 4.980765, 1.460758], [4.303146, 7.004059, 2.086605], [3.077873, 1.698647, 2.57347], [4.31691, 3.786157, 3.171477], [3.072782, 5.761861, 3.865062], [4.296994, 0.508088, 4.382732], [4.305027, 6.933657, 13.913737], [5.535275, 1.656625, 13.382114], [4.306654, 3.659059, 12.761901], [5.535275, 5.724112, 12.144273], [4.304516, 0.409963, 11.623316], [5.535275, 2.439678, 11.024267], [4.311093, 4.475458, 10.446237], [5.535275, 6.560213, 9.877686], [4.300007, 1.222943, 9.284567], [5.535275, 3.233182, 8.677573], [4.317918, 5.289426, 8.176665], [5.535275, 0.004956, 7.569328], [4.332471, 1.999643, 6.86881], [5.535275, 4.149893, 6.405298], [4.314, 6.16611, 5.91399], [5.535275, 2.510416, 4.822346], [0.615704, 4.937828, 14.38292], [1.845874, 1.29474, 15.426943], [0.614912, 3.273312, 15.936701], [1.845874, 5.403042, 16.411792], [0.616302, 7.40298, 17.051992], [1.845874, 2.079674, 17.679142], [0.615138, 4.161641, 18.190544], [1.845874, 6.192832, 18.779862], [5.535275, 0.845545, 0.334488], [6.762377, 2.935654, 0.875187], [5.535275, 4.987102, 1.456962], [6.767403, 7.004059, 2.086605], [5.535275, 1.69649, 2.595923], [6.753639, 3.786157, 3.171477], [5.535275, 5.773567, 3.855938], [6.773556, 0.508088, 4.382732], [6.765522, 6.933657, 13.913737], [0.615106, 1.659512, 13.386075], [6.763896, 3.659059, 12.761901], [0.617026, 5.71691, 12.153428], [6.766034, 0.409963, 11.623316], [0.615232, 2.441406, 11.025469], [6.759456, 4.475458, 10.446237], [0.615812, 6.540816, 9.901927], [6.770542, 1.222943, 9.284567], [0.609913, 3.241781, 8.677096], [6.752631, 5.289426, 8.176665], [0.574061, -0.067571, 7.636338], [6.738079, 1.999643, 6.86881], [0.611517, 4.185212, 6.383997], [6.756549, 6.16611, 5.91399], [0.582791, 2.540395, 4.780465]]}, "relaxed_by_dft_angstrom": {"symbols": ["Ni", "Ni", "Ni", "Ni", "Ni", "Ni", "Ni", "Ni", "Ni", "Ni", "Ni", "Ni", "Ni", "Ni", "Ni", "Ni", "Ni", "Ni", "Ni", "Ni", "Ni", "Ni", "Ni", "Ni", "Ni", "Ni", "Ni", "Ni", "Mg", "Ni", "Ni", "Ni", "Ni", "Ni", "Ni", "Ni", "Ni", "Ni", "Ni", "Ni", "Ni", "Ni", "Ni", "Ni", "Ni", "Ni", "Ni", "Ni", "Ni", "Ni", "Ni", "Ni", "Ni", "Ni", "Ni", "Ni", "Ni", "Ni", "Ni", "Ni", "Ni", "Ni", "Ni", "Ni", "Ni", "Ni", "Ni", "Ni", "Ni", "Ni", "Ni", "Ni", "Ni", "Ni", "Ni", "Ni", "Ni", "Ni", "Ni", "Ni", "Ni", "Ni", "Ni", "Ni", "Ni", "Ni", "Ni", "Ni", "Ni", "Ni", "Ni", "Ni", "Ni", "Ni", "Ni", "Ni"], "cell": [[7.378801, 0.0, 0.0], [0.0, 7.378801, 0.0], [0.0, 0.0, 19.057389]], "positions": [[3.076104, 4.93868, 14.383939], [4.307378, 1.29028, 15.426892], [3.076577, 3.273107, 15.935404], [4.305748, 5.404862, 16.413088], [3.075345, 7.403965, 17.052906], [4.30682, 2.080734, 17.680509], [3.076679, 4.161706, 18.191972], [4.305451, 6.19588, 18.786264], [0.614941, 0.846966, 0.323027], [1.845874, 2.937608, 0.877854], [0.616752, 4.980142, 1.464898], [1.845874, 6.997129, 2.060512], [0.615186, 1.700435, 2.575647], [1.845874, 3.771873, 3.190833], [0.620266, 5.763142, 3.86488], [1.845874, 0.513784, 4.311942], [1.845874, 6.930204, 13.919996], [3.076449, 1.659649, 13.386139], [1.845874, 3.660289, 12.756757], [3.075078, 5.717035, 12.15156], [1.845874, 0.404195, 11.643761], [3.076097, 2.441893, 11.026501], [1.845874, 4.467107, 10.433178], [3.075331, 6.539582, 9.898501], [1.845874, 1.202297, 9.320892], [3.081113, 3.242421, 8.676571], [1.845874, 5.294344, 8.168092], [3.124299, -0.069396, 7.635075], [1.845874, 1.865662, 6.798085], [3.080917, 4.188291, 6.376659], [1.845874, 6.215708, 5.924071], [3.112188, 2.53581, 4.784604], [5.535275, 4.94499, 14.38162], [6.763171, 1.29028, 15.426892], [5.535275, 3.275897, 15.931652], [6.764801, 5.404862, 16.413088], [5.535275, 7.404085, 17.059448], [6.76373, 2.080734, 17.680509], [5.535275, 4.164653, 18.188688], [6.765099, 6.19588, 18.786264], [3.076808, 0.846966, 0.323027], [4.308142, 2.936991, 0.876945], [3.074997, 4.980142, 1.464898], [4.303095, 7.005223, 2.084326], [3.076562, 1.700435, 2.575647], [4.318607, 3.786364, 3.177678], [3.071483, 5.763142, 3.86488], [4.298962, 0.509162, 4.373879], [4.304367, 6.933889, 13.910881], [5.535275, 1.656524, 13.382191], [4.306686, 3.66037, 12.761904], [5.535275, 5.723376, 12.144735], [4.303531, 0.409755, 11.623375], [5.535275, 2.438352, 11.024552], [4.312286, 4.473957, 10.445317], [5.535275, 6.558392, 9.877289], [4.298852, 1.222168, 9.28448], [5.535275, 3.231899, 8.674855], [4.317561, 5.285304, 8.172473], [5.535275, 0.000324, 7.575202], [4.335414, 1.994304, 6.869889], [5.535275, 4.154714, 6.401561], [4.31367, 6.171493, 5.911305], [5.535275, 2.506309, 4.829753], [0.615645, 4.93868, 14.383939], [1.845874, 1.292401, 15.427285], [0.615171, 3.273107, 15.935404], [1.845874, 5.402984, 16.412685], [0.616403, 7.403965, 17.052906], [1.845874, 2.080771, 17.680466], [0.615069, 4.161706, 18.191972], [1.845874, 6.192162, 18.78156], [5.535275, 0.847039, 0.332761], [6.762407, 2.936991, 0.876945], [5.535275, 4.985533, 1.46157], [6.767455, 7.005223, 2.084326], [5.535275, 1.700041, 2.594024], [6.751943, 3.786364, 3.177678], [5.535275, 5.774562, 3.85492], [6.771588, 0.509162, 4.373879], [6.766183, 6.933889, 13.910881], [0.6153, 1.659649, 13.386139], [6.763864, 3.66037, 12.761904], [0.616671, 5.717035, 12.15156], [6.767018, 0.409755, 11.623375], [0.615652, 2.441893, 11.026501], [6.758264, 4.473957, 10.445317], [0.616417, 6.539582, 9.898501], [6.771698, 1.222168, 9.28448], [0.610636, 3.242421, 8.676571], [6.752988, 5.285304, 8.172473], [0.56745, -0.069396, 7.635075], [6.735136, 1.994304, 6.869889], [0.610832, 4.188291, 6.376659], [6.75688, 6.171493, 5.911305], [0.579561, 2.53581, 4.784604]]}}, {"cell": "Σ9(221) tilt boundary with one Mg", "site": "in place of one Ni, 0.2 Å from site 4, with like sites only 2.46 Å apart, 11 neighbours at 2.45–2.68 Å and the next at 3.21", "energy_from_the_grain_eV": -0.145, "dft_version": "0.2.0", "k_mesh": [5, 5, 2], "energy_eV": -557219.6900484466, "stress_GPa": [[0.1839, -0.0, -0.0], [-0.0, -1.5901, 0.0377], [-0.0, 0.0377, -0.8179]], "total_site_moment_bohr_magnetons": 74.38, "start_made_by": "relaxation in the learned potential PET-OMat", "start_angstrom": {"symbols": ["Ni", "Ni", "Ni", "Ni", "Ni", "Ni", "Ni", "Ni", "Ni", "Ni", "Ni", "Ni", "Ni", "Ni", "Ni", "Ni", "Ni", "Ni", "Ni", "Ni", "Ni", "Ni", "Ni", "Ni", "Ni", "Ni", "Ni", "Ni", "Ni", "Ni", "Ni", "Ni", "Ni", "Ni", "Ni", "Ni", "Ni", "Ni", "Ni", "Ni", "Ni", "Ni", "Ni", "Ni", "Ni", "Ni", "Ni", "Ni", "Ni", "Ni", "Ni", "Ni", "Ni", "Ni", "Ni", "Ni", "Ni", "Ni", "Ni", "Mg", "Ni", "Ni", "Ni", "Ni", "Ni", "Ni", "Ni", "Ni", "Ni", "Ni", "Ni", "Ni", "Ni", "Ni", "Ni", "Ni", "Ni", "Ni", "Ni", "Ni", "Ni", "Ni", "Ni", "Ni", "Ni", "Ni", "Ni", "Ni", "Ni", "Ni", "Ni", "Ni", "Ni", "Ni", "Ni", "Ni"], "cell": [[7.378801, 0.0, 0.0], [0.0, 7.378801, 0.0], [0.0, 0.0, 19.057389]], "positions": [[3.075045, 4.967867, 14.383947], [4.306227, 1.285043, 15.433514], [3.0757, 3.271506, 15.924066], [4.305498, 5.387147, 16.428818], [3.076051, 7.390007, 17.061563], [4.305873, 2.071876, 17.683329], [3.07626, 4.14022, 18.203116], [4.305908, 6.175426, 18.795661], [0.615282, 0.836095, 0.328698], [1.845874, 2.907911, 0.894463], [0.615263, 4.945643, 1.474041], [1.845874, 6.994092, 2.056822], [0.613087, 1.67, 2.610285], [1.845874, 3.726952, 3.217618], [0.629029, 5.752857, 3.791394], [1.845874, 0.46636, 4.368115], [1.845874, 6.955868, 13.894688], [3.0751, 1.684382, 13.388839], [1.845874, 3.691524, 12.757585], [3.077915, 5.754186, 12.136816], [1.845874, 0.437206, 11.608303], [3.070182, 2.473981, 11.03194], [1.845874, 4.521204, 10.438124], [3.084816, 6.59093, 9.853071], [1.845874, 1.231959, 9.265151], [3.060734, 3.270278, 8.712707], [1.845874, 5.356755, 8.164877], [3.054137, 0.012716, 7.500711], [1.845874, 2.015867, 6.903972], [3.042313, 4.127134, 6.434527], [1.845874, 6.097618, 5.86828], [3.075018, 2.457292, 4.858167], [5.535275, 4.966385, 14.386481], [6.764323, 1.285043, 15.433514], [5.535275, 3.27252, 15.927441], [6.765052, 5.387147, 16.428818], [5.535275, 7.390937, 17.06372], [6.764676, 2.071876, 17.683329], [5.535275, 4.141363, 18.205483], [6.764642, 6.175426, 18.795661], [3.076466, 0.836095, 0.328698], [4.306944, 2.908896, 0.899974], [3.076486, 4.945643, 1.474041], [4.306233, 6.991619, 2.068818], [3.078662, 1.67, 2.610285], [4.307663, 3.730642, 3.230463], [3.06272, 5.752857, 3.791394], [4.302753, 0.453339, 4.398237], [4.304982, 6.956201, 13.900732], [5.535275, 1.682805, 13.386002], [4.305854, 3.687983, 12.760936], [5.535275, 5.747423, 12.148414], [4.306327, 0.43855, 11.611962], [5.535275, 2.469879, 11.022497], [4.306131, 4.511097, 10.435678], [5.535275, 6.581813, 9.866073], [4.294319, 1.243849, 9.284925], [5.535275, 3.265235, 8.70479], [4.293607, 5.327471, 8.15816], [5.535275, 0.063159, 7.350445], [4.263178, 2.124272, 6.933947], [5.535275, 4.135203, 6.436427], [4.265675, 6.004369, 5.82128], [5.535275, 2.441051, 4.882825], [0.616704, 4.967867, 14.383947], [1.845874, 1.282017, 15.432417], [0.616048, 3.271506, 15.924066], [1.845874, 5.386046, 16.42743], [0.615697, 7.390007, 17.061563], [1.845874, 2.071259, 17.680262], [0.615489, 4.14022, 18.203116], [1.845874, 6.174101, 18.792329], [5.535275, 0.836711, 0.335042], [6.763606, 2.908896, 0.899974], [5.535275, 4.947188, 1.478996], [6.764316, 6.991619, 2.068818], [5.535275, 1.668702, 2.624331], [6.762887, 3.730642, 3.230463], [5.535275, 5.750671, 3.807719], [6.767796, 0.453339, 4.398237], [6.765567, 6.956201, 13.900732], [0.616649, 1.684382, 13.388839], [6.764696, 3.687983, 12.760936], [0.613833, 5.754186, 12.136816], [6.764223, 0.43855, 11.611962], [0.621567, 2.473981, 11.03194], [6.764419, 4.511097, 10.435678], [0.606933, 6.59093, 9.853071], [6.776231, 1.243849, 9.284925], [0.631015, 3.270278, 8.712707], [6.776943, 5.327471, 8.15816], [0.637611, 0.012716, 7.500711], [6.807371, 2.124272, 6.933947], [0.649435, 4.127134, 6.434527], [6.804875, 6.004369, 5.82128], [0.616731, 2.457292, 4.858167]]}, "relaxed_by_dft_angstrom": {"symbols": ["Ni", "Ni", "Ni", "Ni", "Ni", "Ni", "Ni", "Ni", "Ni", "Ni", "Ni", "Ni", "Ni", "Ni", "Ni", "Ni", "Ni", "Ni", "Ni", "Ni", "Ni", "Ni", "Ni", "Ni", "Ni", "Ni", "Ni", "Ni", "Ni", "Ni", "Ni", "Ni", "Ni", "Ni", "Ni", "Ni", "Ni", "Ni", "Ni", "Ni", "Ni", "Ni", "Ni", "Ni", "Ni", "Ni", "Ni", "Ni", "Ni", "Ni", "Ni", "Ni", "Ni", "Ni", "Ni", "Ni", "Ni", "Ni", "Ni", "Mg", "Ni", "Ni", "Ni", "Ni", "Ni", "Ni", "Ni", "Ni", "Ni", "Ni", "Ni", "Ni", "Ni", "Ni", "Ni", "Ni", "Ni", "Ni", "Ni", "Ni", "Ni", "Ni", "Ni", "Ni", "Ni", "Ni", "Ni", "Ni", "Ni", "Ni", "Ni", "Ni", "Ni", "Ni", "Ni", "Ni"], "cell": [[7.378801, 0.0, 0.0], [0.0, 7.378801, 0.0], [0.0, 0.0, 19.057389]], "positions": [[3.074377, 4.967851, 14.384115], [4.306678, 1.282688, 15.433616], [3.075637, 3.269556, 15.922355], [4.305379, 5.386144, 16.4293], [3.076394, 7.389678, 17.063443], [4.305808, 2.072154, 17.683386], [3.07583, 4.140016, 18.203469], [4.305878, 6.173593, 18.796428], [0.615404, 0.835041, 0.329581], [1.845874, 2.90969, 0.895867], [0.615218, 4.946003, 1.477933], [1.845874, 6.991127, 2.059798], [0.613836, 1.669136, 2.609324], [1.845874, 3.725924, 3.221738], [0.627722, 5.750678, 3.796161], [1.845874, 0.465812, 4.365226], [1.845874, 6.954694, 13.894587], [3.075109, 1.684521, 13.389837], [1.845874, 3.691323, 12.75608], [3.079039, 5.754007, 12.13593], [1.845874, 0.437201, 11.609042], [3.069226, 2.473732, 11.033238], [1.845874, 4.519514, 10.437814], [3.086028, 6.589868, 9.854234], [1.845874, 1.233631, 9.265124], [3.060119, 3.270301, 8.710175], [1.845874, 5.356846, 8.16657], [3.052499, 0.014111, 7.509306], [1.845874, 2.018442, 6.905726], [3.040076, 4.133014, 6.427569], [1.845874, 6.103916, 5.874906], [3.074822, 2.452762, 4.860053], [5.535275, 4.966606, 14.386704], [6.763871, 1.282688, 15.433616], [5.535275, 3.270921, 15.925928], [6.765171, 5.386144, 16.4293], [5.535275, 7.390301, 17.065775], [6.764741, 2.072154, 17.683386], [5.535275, 4.141446, 18.205252], [6.764672, 6.173593, 18.796428], [3.076345, 0.835041, 0.329581], [4.306955, 2.909727, 0.899715], [3.07653, 4.946003, 1.477933], [4.306721, 6.988758, 2.070279], [3.077913, 1.669136, 2.609324], [4.307288, 3.726188, 3.231101], [3.064027, 5.750678, 3.796161], [4.304106, 0.454733, 4.391356], [4.305172, 6.955212, 13.898499], [5.535275, 1.68242, 13.385069], [4.306327, 3.689262, 12.762153], [5.535275, 5.746893, 12.146864], [4.306953, 0.440593, 11.611715], [5.535275, 2.47069, 11.02351], [4.306011, 4.507043, 10.432845], [5.535275, 6.581084, 9.866049], [4.29398, 1.245019, 9.285431], [5.535275, 3.265745, 8.701369], [4.293843, 5.326919, 8.157034], [5.535275, 0.075599, 7.334186], [4.258935, 2.133421, 6.933564], [5.535275, 4.143379, 6.426651], [4.263491, 6.00822, 5.821124], [5.535275, 2.437782, 4.884929], [0.617371, 4.967851, 14.384115], [1.845874, 1.279977, 15.433154], [0.616112, 3.269556, 15.922355], [1.845874, 5.385948, 16.42636], [0.615354, 7.389678, 17.063443], [1.845874, 2.07129, 17.681634], [0.615918, 4.140016, 18.203469], [1.845874, 6.172719, 18.792794], [5.535275, 0.835522, 0.334986], [6.763595, 2.909727, 0.899715], [5.535275, 4.945993, 1.481335], [6.763829, 6.988758, 2.070279], [5.535275, 1.667995, 2.621373], [6.763262, 3.726188, 3.231101], [5.535275, 5.743202, 3.812832], [6.766444, 0.454733, 4.391356], [6.765377, 6.955212, 13.898499], [0.616639, 1.684521, 13.389837], [6.764222, 3.689262, 12.762153], [0.612709, 5.754007, 12.13593], [6.763597, 0.440593, 11.611715], [0.622522, 2.473732, 11.033238], [6.764539, 4.507043, 10.432845], [0.605721, 6.589868, 9.854234], [6.77657, 1.245019, 9.285431], [0.63163, 3.270301, 8.710175], [6.776707, 5.326919, 8.157034], [0.639249, 0.014111, 7.509306], [6.811615, 2.133421, 6.933564], [0.651672, 4.133014, 6.427569], [6.807059, 6.00822, 5.821124], [0.616927, 2.452762, 4.860053]]}}, {"cell": "clean Σ5(100) twist boundary", "dft_version": "0.2.0", "k_mesh": [4, 4, 2], "energy_eV": -584519.1276178955, "stress_GPa": [[1.8382, 0.0, -0.0], [0.0, 1.8382, -0.0], [-0.0, -0.0, 0.2944]], "total_site_moment_bohr_magnetons": 81.76, "start_made_by": "relaxation in the learned potential PET-OMat", "start_angstrom": {"symbols": ["Ni", "Ni", "Ni", "Ni", "Ni", "Ni", "Ni", "Ni", "Ni", "Ni", "Ni", "Ni", "Ni", "Ni", "Ni", "Ni", "Ni", "Ni", "Ni", "Ni", "Ni", "Ni", "Ni", "Ni", "Ni", "Ni", "Ni", "Ni", "Ni", "Ni", "Ni", "Ni", "Ni", "Ni", "Ni", "Ni", "Ni", "Ni", "Ni", "Ni", "Ni", "Ni", "Ni", "Ni", "Ni", "Ni", "Ni", "Ni", "Ni", "Ni", "Ni", "Ni", "Ni", "Ni", "Ni", "Ni", "Ni", "Ni", "Ni", "Ni", "Ni", "Ni", "Ni", "Ni", "Ni", "Ni", "Ni", "Ni", "Ni", "Ni", "Ni", "Ni", "Ni", "Ni", "Ni", "Ni", "Ni", "Ni", "Ni", "Ni", "Ni", "Ni", "Ni", "Ni", "Ni", "Ni", "Ni", "Ni", "Ni", "Ni", "Ni", "Ni", "Ni", "Ni", "Ni", "Ni", "Ni", "Ni", "Ni", "Ni"], "cell": [[7.378801, -2.4596, 0.0], [2.4596, 7.378801, 0.0], [0.0, 0.0, 17.910358]], "positions": [[7.440753, 2.481685, 14.490384], [2.401467, 2.464454, 14.490384], [2.470125, 4.872627, 14.490384], [4.92111, 2.47307, 14.270208], [7.372094, 0.073512, 14.490384], [8.627154, 3.716359, 16.165516], [3.704799, 3.686226, 16.165516], [6.13742, 1.259913, 16.165516], [1.215066, 1.22978, 16.165516], [8.61051, 1.243269, 16.227133], [7.38071, -2.446131, 0.010575], [7.368825, 0.003515, 0.010575], [7.370756, 2.484954, 0.010575], [2.471463, 2.461185, 0.010575], [2.473394, 4.942624, 0.010575], [1.215066, 1.22978, 1.765991], [8.61051, 1.243269, 1.704374], [8.627154, 3.716359, 1.765991], [3.704799, 3.686226, 1.765991], [6.13742, 1.259913, 1.765991], [2.401467, 2.464454, 3.441123], [2.470125, 4.872627, 3.441123], [7.38071, -2.446131, 3.661299], [7.372094, 0.073512, 3.441123], [7.440753, 2.481685, 3.441123], [2.750388, 5.713415, 12.396301], [7.091832, -0.767276, 12.396301], [6.599965, 2.761948, 12.396301], [8.61051, 1.243269, 12.616478], [3.242254, 2.184191, 12.396301], [6.909568, 1.00253, 10.72117], [1.472448, 2.001927, 10.72117], [8.369771, 2.944212, 10.72117], [2.932652, 3.943609, 10.72117], [7.38071, -2.446131, 10.659552], [8.61051, 1.243269, 8.965753], [3.184296, 2.223574, 8.965753], [2.711005, 5.655456, 8.965753], [7.131214, -0.709317, 8.965753], [6.657924, 2.722565, 8.965753], [2.932652, 3.943609, 7.210337], [4.92111, 2.47307, 7.271954], [6.909568, 1.00253, 7.210337], [1.472448, 2.001927, 7.210337], [8.369771, 2.944212, 7.210337], [7.091832, -0.767276, 5.535205], [6.599965, 2.761948, 5.535205], [8.61051, 1.243269, 5.315029], [3.242254, 2.184191, 5.535205], [2.750388, 5.713415, 5.535205], [2.521552, 0.022085, 14.490384], [7.320667, 4.924054, 14.490384], [4.929725, -0.046574, 14.490384], [7.38071, -2.446131, 14.270208], [4.912494, 4.992713, 14.490384], [3.707953, 1.256759, 16.165516], [6.164399, -1.232974, 16.165516], [3.67782, 6.179113, 16.165516], [6.134266, 3.68938, 16.165516], [3.69131, -1.216331, 16.227133], [4.92111, 2.47307, 0.010575], [4.909225, 4.922716, 0.010575], [2.451556, 0.025354, 0.010575], [7.390664, 4.920785, 0.010575], [4.932995, 0.023423, 0.010575], [6.134266, 3.68938, 1.765991], [3.69131, -1.216331, 1.704374], [3.707953, 1.256759, 1.765991], [6.164399, -1.232974, 1.765991], [3.67782, 6.179113, 1.765991], [7.320667, 4.924054, 3.441123], [4.929725, -0.046574, 3.441123], [4.92111, 2.47307, 3.661299], [4.912494, 4.992713, 3.441123], [2.521552, 0.022085, 3.441123], [5.209988, 0.794214, 12.396301], [4.632232, 4.151925, 12.396301], [1.680764, 0.302347, 12.396301], [3.69131, -1.216331, 12.616478], [8.161455, 4.643792, 12.396301], [4.449968, 5.921731, 10.72117], [6.391649, 4.461528, 10.72117], [3.450571, 0.484611, 10.72117], [5.392252, -0.975592, 10.72117], [4.92111, 2.47307, 10.659552], [3.69131, -1.216331, 8.965753], [8.103496, 4.683174, 8.965753], [5.170605, 0.736255, 8.965753], [4.671614, 4.209884, 8.965753], [1.738723, 0.262965, 8.965753], [5.392252, -0.975592, 7.210337], [7.38071, -2.446131, 7.271954], [4.449968, 5.921731, 7.210337], [6.391649, 4.461528, 7.210337], [3.450571, 0.484611, 7.210337], [4.632232, 4.151925, 5.535205], [1.680764, 0.302347, 5.535205], [3.69131, -1.216331, 5.315029], [8.161455, 4.643792, 5.535205], [5.209988, 0.794214, 5.535205]]}, "relaxed_by_dft_angstrom": {"symbols": ["Ni", "Ni", "Ni", "Ni", "Ni", "Ni", "Ni", "Ni", "Ni", "Ni", "Ni", "Ni", "Ni", "Ni", "Ni", "Ni", "Ni", "Ni", "Ni", "Ni", "Ni", "Ni", "Ni", "Ni", "Ni", "Ni", "Ni", "Ni", "Ni", "Ni", "Ni", "Ni", "Ni", "Ni", "Ni", "Ni", "Ni", "Ni", "Ni", "Ni", "Ni", "Ni", "Ni", "Ni", "Ni", "Ni", "Ni", "Ni", "Ni", "Ni", "Ni", "Ni", "Ni", "Ni", "Ni", "Ni", "Ni", "Ni", "Ni", "Ni", "Ni", "Ni", "Ni", "Ni", "Ni", "Ni", "Ni", "Ni", "Ni", "Ni", "Ni", "Ni", "Ni", "Ni", "Ni", "Ni", "Ni", "Ni", "Ni", "Ni", "Ni", "Ni", "Ni", "Ni", "Ni", "Ni", "Ni", "Ni", "Ni", "Ni", "Ni", "Ni", "Ni", "Ni", "Ni", "Ni", "Ni", "Ni", "Ni", "Ni"], "cell": [[7.378801, -2.4596, 0.0], [2.4596, 7.378801, 0.0], [0.0, 0.0, 17.910358]], "positions": [[7.438631, 2.476388, 14.48722], [2.403589, 2.469751, 14.48722], [2.464828, 4.874749, 14.48722], [4.92111, 2.47307, 14.270593], [7.377391, 0.07139, 14.48722], [8.626785, 3.713868, 16.164908], [3.702307, 3.686595, 16.164908], [6.139912, 1.259544, 16.164908], [1.215434, 1.232271, 16.164908], [8.61051, 1.24327, 16.226609], [7.38071, -2.446131, 0.010574], [7.368129, 0.004478, 0.010574], [7.371718, 2.485651, 0.010574], [2.470501, 2.460488, 0.010574], [2.474091, 4.941661, 0.010574], [1.215434, 1.232271, 1.766598], [8.61051, 1.24327, 1.704898], [8.626785, 3.713868, 1.766598], [3.702307, 3.686595, 1.766598], [6.139912, 1.259544, 1.766598], [2.403589, 2.469751, 3.444287], [2.464828, 4.874749, 3.444287], [7.38071, -2.446131, 3.660914], [7.377391, 0.07139, 3.444287], [7.438631, 2.476388, 3.444287], [2.744877, 5.714895, 12.399466], [7.097343, -0.768756, 12.399466], [6.598485, 2.756437, 12.399466], [8.61051, 1.24327, 12.616093], [3.243735, 2.189702, 12.399466], [6.907353, 1.003731, 10.721777], [1.471248, 1.999712, 10.721777], [8.370971, 2.946427, 10.721777], [2.934866, 3.942408, 10.721777], [7.38071, -2.446131, 10.660077], [8.61051, 1.24327, 8.965753], [3.184647, 2.222439, 8.965753], [2.71214, 5.655807, 8.965753], [7.13008, -0.709668, 8.965753], [6.657572, 2.7237, 8.965753], [2.934866, 3.942408, 7.209729], [4.92111, 2.47307, 7.27143], [6.907353, 1.003731, 7.209729], [1.471248, 1.999712, 7.209729], [8.370971, 2.946427, 7.209729], [7.097343, -0.768756, 5.532041], [6.598485, 2.756437, 5.532041], [8.61051, 1.24327, 5.315414], [3.243735, 2.189702, 5.532041], [2.744877, 5.714895, 5.532041], [2.51943, 0.016788, 14.48722], [7.322789, 4.929351, 14.48722], [4.924429, -0.044452, 14.48722], [7.38071, -2.446131, 14.270593], [4.917791, 4.990591, 14.48722], [3.707585, 1.254267, 16.164908], [6.161908, -1.232606, 16.164908], [3.680312, 6.178745, 16.164908], [6.134635, 3.691872, 16.164908], [3.69131, -1.216331, 16.226609], [4.92111, 2.47307, 0.010574], [4.908528, 4.923678, 0.010574], [2.452518, 0.026051, 0.010574], [7.389702, 4.920088, 0.010574], [4.933691, 0.022461, 0.010574], [6.134635, 3.691872, 1.766598], [3.69131, -1.216331, 1.704898], [3.707585, 1.254267, 1.766598], [6.161908, -1.232606, 1.766598], [3.680312, 6.178745, 1.766598], [7.322789, 4.929351, 3.444287], [4.924429, -0.044452, 3.444287], [4.92111, 2.47307, 3.660914], [4.917791, 4.990591, 3.444287], [2.51943, 0.016788, 3.444287], [5.204477, 0.795695, 12.399466], [4.637742, 4.150444, 12.399466], [1.679284, 0.296837, 12.399466], [3.69131, -1.216331, 12.616093], [8.162935, 4.649302, 12.399466], [4.447753, 5.922931, 10.721777], [6.390448, 4.459313, 10.721777], [3.451771, 0.486826, 10.721777], [5.394467, -0.976792, 10.721777], [4.92111, 2.47307, 10.660077], [3.69131, -1.216331, 8.965753], [8.103848, 4.68204, 8.965753], [5.17174, 0.736607, 8.965753], [4.670479, 4.209532, 8.965753], [1.738372, 0.264099, 8.965753], [5.394467, -0.976792, 7.209729], [7.38071, -2.446131, 7.27143], [4.447753, 5.922931, 7.209729], [6.390448, 4.459313, 7.209729], [3.451771, 0.486826, 7.209729], [4.637742, 4.150444, 5.532041], [1.679284, 0.296837, 5.532041], [3.69131, -1.216331, 5.315414], [8.162935, 4.649302, 5.532041], [5.204477, 0.795695, 5.532041]]}}, {"cell": "Σ5(100) twist boundary with one Mg", "site": "in place of one Ni, 0.0 Å from site 2, 12 neighbours at 2.59–2.60 Å and the next at 3.39", "energy_from_the_grain_eV": -0.575, "dft_version": "0.2.0", "k_mesh": [4, 4, 2], "energy_eV": -580600.7301612993, "stress_GPa": [[0.952, -0.0, -0.0], [-0.0, 0.952, 0.0], [-0.0, 0.0, -0.6402]], "total_site_moment_bohr_magnetons": 79.79, "start_made_by": "relaxation in the learned potential PET-OMat", "start_angstrom": {"symbols": ["Ni", "Ni", "Ni", "Mg", "Ni", "Ni", "Ni", "Ni", "Ni", "Ni", "Ni", "Ni", "Ni", "Ni", "Ni", "Ni", "Ni", "Ni", "Ni", "Ni", "Ni", "Ni", "Ni", "Ni", "Ni", "Ni", "Ni", "Ni", "Ni", "Ni", "Ni", "Ni", "Ni", "Ni", "Ni", "Ni", "Ni", "Ni", "Ni", "Ni", "Ni", "Ni", "Ni", "Ni", "Ni", "Ni", "Ni", "Ni", "Ni", "Ni", "Ni", "Ni", "Ni", "Ni", "Ni", "Ni", "Ni", "Ni", "Ni", "Ni", "Ni", "Ni", "Ni", "Ni", "Ni", "Ni", "Ni", "Ni", "Ni", "Ni", "Ni", "Ni", "Ni", "Ni", "Ni", "Ni", "Ni", "Ni", "Ni", "Ni", "Ni", "Ni", "Ni", "Ni", "Ni", "Ni", "Ni", "Ni", "Ni", "Ni", "Ni", "Ni", "Ni", "Ni", "Ni", "Ni", "Ni", "Ni", "Ni", "Ni"], "cell": [[7.378801, -2.4596, 0.0], [2.4596, 7.378801, 0.0], [0.0, 0.0, 17.910358]], "positions": [[7.515329, 2.478876, 14.483714], [2.328325, 2.4742, 14.483714], [2.515249, 4.86051, 14.487364], [4.921827, 2.476538, 14.278538], [7.328404, 0.092566, 14.487364], [8.63983, 3.712093, 16.180125], [3.690729, 3.709486, 16.206848], [6.152925, 1.24359, 16.206848], [1.203822, 1.240984, 16.180125], [8.611227, 1.246738, 16.245133], [7.381427, -2.442662, 0.030838], [7.375775, -0.002086, 0.0367], [7.374825, 2.489216, 0.029553], [2.468828, 2.46386, 0.029553], [2.46788, 4.955162, 0.0367], [1.21638, 1.234807, 1.785408], [8.611227, 1.246738, 1.720264], [8.627273, 3.718269, 1.785408], [3.703284, 3.689009, 1.777974], [6.14037, 1.264067, 1.777974], [2.404909, 2.473005, 3.45408], [2.466581, 4.876029, 3.454376], [7.381427, -2.442662, 3.674747], [7.377071, 0.077048, 3.454376], [7.438745, 2.480072, 3.45408], [2.73733, 5.719909, 12.396432], [7.106324, -0.766833, 12.396432], [6.635097, 2.750801, 12.367982], [8.611227, 1.246738, 12.604876], [3.208557, 2.202275, 12.367982], [6.911101, 1.004463, 10.713684], [1.458553, 1.997027, 10.703139], [8.385101, 2.956049, 10.703139], [2.932552, 3.948613, 10.713684], [7.381427, -2.442662, 10.652834], [8.611227, 1.246738, 8.959476], [3.187574, 2.225843, 8.966845], [2.713552, 5.659663, 8.956302], [7.130101, -0.706587, 8.956302], [6.656078, 2.727233, 8.966845], [2.936319, 3.944678, 7.210558], [4.921827, 2.476538, 7.273385], [6.907334, 1.008398, 7.210558], [1.473444, 2.004077, 7.210245], [8.37021, 2.949, 7.210245], [7.098348, -0.764521, 5.537295], [6.598106, 2.760527, 5.536706], [8.611227, 1.246738, 5.321435], [3.245549, 2.192549, 5.536706], [2.745306, 5.717598, 5.537295], [2.537855, 0.06996, 14.487364], [7.305799, 4.883116, 14.487364], [4.924166, -0.116964, 14.483714], [7.381427, -2.442662, 14.27722], [4.919489, 5.07004, 14.483714], [3.68888, 1.24544, 16.206848], [6.15738, -1.241466, 16.180125], [3.686273, 6.194543, 16.180125], [6.154775, 3.707636, 16.206848], [3.692027, -1.212862, 16.245133], [4.921827, 2.476538, 0.016795], [4.909149, 4.929537, 0.029553], [2.443202, 0.022591, 0.0367], [7.400452, 4.930485, 0.0367], [4.934504, 0.02354, 0.029553], [6.134298, 3.695081, 1.777974], [3.692027, -1.212862, 1.720264], [3.709357, 1.257995, 1.777974], [6.163557, -1.228909, 1.785408], [3.680097, 6.181985, 1.785408], [7.321317, 4.931784, 3.454376], [4.925361, -0.04038, 3.45408], [4.921827, 2.476538, 3.669228], [4.918293, 4.993456, 3.45408], [2.522336, 0.021293, 3.454376], [5.19609, 0.763269, 12.367982], [4.647564, 4.189808, 12.367982], [1.678455, 0.292042, 12.396432], [3.692027, -1.212862, 12.604876], [8.165198, 4.661034, 12.396432], [4.442317, 5.939812, 10.703139], [6.393902, 4.465812, 10.713684], [3.449751, 0.487264, 10.713684], [5.401338, -0.986736, 10.703139], [4.921827, 2.476538, 10.673031], [3.692027, -1.212862, 8.959476], [8.104953, 4.684814, 8.956302], [5.172522, 0.742287, 8.966845], [4.671132, 4.21079, 8.966845], [1.738702, 0.268263, 8.956302], [5.394288, -0.971845, 7.210245], [7.381427, -2.442662, 7.267447], [4.449366, 5.924921, 7.210245], [6.389967, 4.462045, 7.210558], [3.453686, 0.491031, 7.210558], [4.637838, 4.152816, 5.536706], [1.680766, 0.300018, 5.537295], [3.692027, -1.212862, 5.321435], [8.162886, 4.653058, 5.537295], [5.205816, 0.80026, 5.536706]]}, "relaxed_by_dft_angstrom": {"symbols": ["Ni", "Ni", "Ni", "Mg", "Ni", "Ni", "Ni", "Ni", "Ni", "Ni", "Ni", "Ni", "Ni", "Ni", "Ni", "Ni", "Ni", "Ni", "Ni", "Ni", "Ni", "Ni", "Ni", "Ni", "Ni", "Ni", "Ni", "Ni", "Ni", "Ni", "Ni", "Ni", "Ni", "Ni", "Ni", "Ni", "Ni", "Ni", "Ni", "Ni", "Ni", "Ni", "Ni", "Ni", "Ni", "Ni", "Ni", "Ni", "Ni", "Ni", "Ni", "Ni", "Ni", "Ni", "Ni", "Ni", "Ni", "Ni", "Ni", "Ni", "Ni", "Ni", "Ni", "Ni", "Ni", "Ni", "Ni", "Ni", "Ni", "Ni", "Ni", "Ni", "Ni", "Ni", "Ni", "Ni", "Ni", "Ni", "Ni", "Ni", "Ni", "Ni", "Ni", "Ni", "Ni", "Ni", "Ni", "Ni", "Ni", "Ni", "Ni", "Ni", "Ni", "Ni", "Ni", "Ni", "Ni", "Ni", "Ni", "Ni"], "cell": [[7.378801, -2.4596, 0.0], [2.4596, 7.378801, 0.0], [0.0, 0.0, 17.910358]], "positions": [[7.516838, 2.478583, 14.480904], [2.326816, 2.474494, 14.480904], [2.520046, 4.860816, 14.490766], [4.921827, 2.476538, 14.283187], [7.323608, 0.09226, 14.490766], [8.640419, 3.708649, 16.179595], [3.686303, 3.708427, 16.211164], [6.157351, 1.244649, 16.211164], [1.203235, 1.244428, 16.179595], [8.611227, 1.246738, 16.242609], [7.381427, -2.442662, 0.031991], [7.37664, -0.002723, 0.036448], [7.374918, 2.489166, 0.031519], [2.468735, 2.46391, 0.031519], [2.467013, 4.955799, 0.036448], [1.216622, 1.233923, 1.785574], [8.611227, 1.246738, 1.720206], [8.627032, 3.719153, 1.785574], [3.702866, 3.688796, 1.778681], [6.140788, 1.26428, 1.778681], [2.40411, 2.472602, 3.454117], [2.466697, 4.875203, 3.455079], [7.381427, -2.442662, 3.675924], [7.376957, 0.077874, 3.455079], [7.439544, 2.480474, 3.454117], [2.738371, 5.71981, 12.39838], [7.105282, -0.766734, 12.39838], [6.634906, 2.753983, 12.361684], [8.611227, 1.246738, 12.602851], [3.208748, 2.199094, 12.361684], [6.912475, 1.005034, 10.714184], [1.457983, 1.996329, 10.703039], [8.385671, 2.956747, 10.703039], [2.931179, 3.948042, 10.714184], [7.381427, -2.442662, 10.65301], [8.611227, 1.246738, 8.958745], [3.187354, 2.225057, 8.965283], [2.712793, 5.658984, 8.957165], [7.130861, -0.705908, 8.957165], [6.6563, 2.728019, 8.965283], [2.935601, 3.945554, 7.209614], [4.921827, 2.476538, 7.272246], [6.908052, 1.007522, 7.209614], [1.473657, 2.003885, 7.210533], [8.369996, 2.949191, 7.210533], [7.098287, -0.764885, 5.537292], [6.597884, 2.762342, 5.536364], [8.611227, 1.246738, 5.32182], [3.24577, 2.190735, 5.536364], [2.745366, 5.717961, 5.537292], [2.537549, 0.074757, 14.490766], [7.306105, 4.878319, 14.490766], [4.923871, -0.118473, 14.480904], [7.381427, -2.442662, 14.277546], [4.919782, 5.071549, 14.480904], [3.689938, 1.241014, 16.211164], [6.153937, -1.242054, 16.179595], [3.689716, 6.19513, 16.179595], [6.153716, 3.712062, 16.211164], [3.692027, -1.212862, 16.242609], [4.921827, 2.476538, 0.017354], [4.909199, 4.92963, 0.031519], [2.442566, 0.021725, 0.036448], [7.401088, 4.931352, 0.036448], [4.934455, 0.023447, 0.031519], [6.134085, 3.695499, 1.778681], [3.692027, -1.212862, 1.720206], [3.709569, 1.257577, 1.778681], [6.164442, -1.228667, 1.785574], [3.679212, 6.181743, 1.785574], [7.320491, 4.931668, 3.455079], [4.925763, -0.041179, 3.454117], [4.921827, 2.476538, 3.669617], [4.917891, 4.994255, 3.454117], [2.523162, 0.021408, 3.455079], [5.199271, 0.763459, 12.361684], [4.644382, 4.189617, 12.361684], [1.678555, 0.293083, 12.39838], [3.692027, -1.212862, 12.602851], [8.165099, 4.659994, 12.39838], [4.441618, 5.940382, 10.703039], [6.393331, 4.467186, 10.714184], [3.450323, 0.48589, 10.714184], [5.402036, -0.987306, 10.703039], [4.921827, 2.476538, 10.667053], [3.692027, -1.212862, 8.958745], [8.104273, 4.685572, 8.957165], [5.173308, 0.742065, 8.965283], [4.670346, 4.211011, 8.965283], [1.739381, 0.267504, 8.957165], [5.39448, -0.971631, 7.210533], [7.381427, -2.442662, 7.267822], [4.449174, 5.924707, 7.210533], [6.390843, 4.462764, 7.209614], [3.452811, 0.490313, 7.209614], [4.636023, 4.152595, 5.536364], [1.680404, 0.300078, 5.537292], [3.692027, -1.212862, 5.32182], [8.16325, 4.652999, 5.537292], [5.20763, 0.800481, 5.536364]]}}, {"cell": "Σ5(100) twist boundary with one Mg", "site": "in place of one Ni, 0.3 Å from site 1, with like sites only 2.27 Å apart, 11 neighbours at 2.38–2.81 Å and the next at 3.10", "energy_from_the_grain_eV": -0.441, "dft_version": "0.2.0", "k_mesh": [4, 4, 2], "energy_eV": -580600.59633487, "stress_GPa": [[1.0366, 0.0584, -0.4092], [0.0584, 0.8003, -0.2697], [-0.4092, -0.2697, -0.6421]], "total_site_moment_bohr_magnetons": 79.95, "start_made_by": "relaxation in the learned potential PET-OMat", "start_angstrom": {"symbols": ["Ni", "Ni", "Ni", "Ni", "Ni", "Ni", "Ni", "Ni", "Ni", "Ni", "Ni", "Ni", "Ni", "Ni", "Ni", "Ni", "Ni", "Ni", "Ni", "Ni", "Ni", "Ni", "Ni", "Ni", "Ni", "Ni", "Mg", "Ni", "Ni", "Ni", "Ni", "Ni", "Ni", "Ni", "Ni", "Ni", "Ni", "Ni", "Ni", "Ni", "Ni", "Ni", "Ni", "Ni", "Ni", "Ni", "Ni", "Ni", "Ni", "Ni", "Ni", "Ni", "Ni", "Ni", "Ni", "Ni", "Ni", "Ni", "Ni", "Ni", "Ni", "Ni", "Ni", "Ni", "Ni", "Ni", "Ni", "Ni", "Ni", "Ni", "Ni", "Ni", "Ni", "Ni", "Ni", "Ni", "Ni", "Ni", "Ni", "Ni", "Ni", "Ni", "Ni", "Ni", "Ni", "Ni", "Ni", "Ni", "Ni", "Ni", "Ni", "Ni", "Ni", "Ni", "Ni", "Ni", "Ni", "Ni", "Ni", "Ni"], "cell": [[7.378801, -2.4596, 0.0], [2.4596, 7.378801, 0.0], [0.0, 0.0, 17.910358]], "positions": [[7.547616, 2.60143, 14.431144], [2.519842, 2.555977, 14.531891], [2.594269, 4.916241, 14.49656], [4.982348, 2.516372, 14.303587], [7.536968, 0.16756, 14.613064], [8.739584, 3.780823, 16.184943], [3.826676, 3.755036, 16.194848], [6.254169, 1.362005, 16.184059], [1.351305, 1.283499, 16.185686], [8.741157, 1.351609, 16.263019], [7.503574, -2.379798, 0.023472], [7.487103, 0.082819, 0.017511], [7.47893, 2.564416, 0.028447], [2.579991, 2.529199, 0.029022], [2.593318, 5.018958, 0.033516], [1.325553, 1.29536, 1.778759], [8.708904, 1.324551, 1.716404], [8.732023, 3.779162, 1.774551], [3.814872, 3.754944, 1.76329], [6.253744, 1.330133, 1.785782], [2.506137, 2.564053, 3.417721], [2.583753, 4.93005, 3.445618], [7.441028, -2.416643, 3.648994], [7.487215, 0.115218, 3.443909], [7.54679, 2.568094, 3.502858], [2.647568, 5.697559, 12.376512], [6.897447, -0.820068, 12.564069], [6.463923, 2.595759, 12.387452], [8.580876, 1.270489, 12.618967], [3.05986, 2.153189, 12.383031], [6.765873, 0.93988, 10.697412], [1.349392, 1.941455, 10.714654], [8.257818, 2.859467, 10.686351], [2.828169, 3.892688, 10.70751], [7.259343, -2.518072, 10.655017], [8.491874, 1.166396, 8.955539], [3.072067, 2.167805, 8.942205], [2.605837, 5.588075, 8.947843], [7.015181, -0.776603, 8.974883], [6.534448, 2.668575, 8.947433], [2.830996, 3.880493, 7.201543], [4.806554, 2.425555, 7.257543], [6.802586, 0.934894, 7.20478], [1.355601, 1.93484, 7.19159], [8.261516, 2.882358, 7.220473], [6.971545, -0.812905, 5.478086], [6.505424, 2.674273, 5.539523], [8.560445, 1.204938, 5.329153], [3.137016, 2.107602, 5.526566], [2.620899, 5.674748, 5.562525], [2.660331, 0.109836, 14.432842], [7.472198, 5.063358, 14.520884], [5.078269, 0.054009, 14.514432], [7.519006, -2.471963, 14.360895], [5.044707, 5.038012, 14.489464], [3.81608, 1.323629, 16.188718], [6.288617, -1.159245, 16.196897], [3.818284, 6.230114, 16.180791], [6.257225, 3.775907, 16.166947], [3.805864, -1.127359, 16.227912], [5.040158, 2.548388, 0.026992], [5.031054, 4.999491, 0.025665], [2.567037, 0.09042, 0.028562], [7.497435, 4.99385, 0.020897], [5.047957, 0.099, 0.021577], [6.245148, 3.756428, 1.783365], [3.793487, -1.13608, 1.719796], [3.81385, 1.316985, 1.772882], [6.274049, -1.164228, 1.755396], [3.795631, 6.249944, 1.790874], [7.428747, 5.02417, 3.418824], [5.046795, 0.010301, 3.444022], [4.979875, 2.499604, 3.65081], [5.028916, 5.036536, 3.447529], [2.630848, 0.111019, 3.504254], [4.946063, 0.788871, 12.367369], [4.51606, 4.09935, 12.449318], [1.646443, 0.170329, 12.376721], [3.689312, -1.293578, 12.601069], [8.00117, 4.433885, 12.41759], [4.352228, 5.846903, 10.707796], [6.274122, 4.366464, 10.727042], [3.326223, 0.43055, 10.673851], [5.256332, -1.058062, 10.694064], [4.780866, 2.427441, 10.644515], [3.567316, -1.292019, 8.945496], [7.988471, 4.617373, 8.960195], [5.060561, 0.67602, 8.952633], [4.561887, 4.148677, 8.950073], [1.611467, 0.204859, 8.957256], [5.294187, -1.039655, 7.20765], [7.26281, -2.49146, 7.262838], [4.342412, 5.859309, 7.199042], [6.280225, 4.396402, 7.187632], [3.340946, 0.423344, 7.220004], [4.512468, 4.106371, 5.477723], [1.583864, 0.218161, 5.537464], [3.643555, -1.253777, 5.331614], [8.057803, 4.567033, 5.525898], [5.08122, 0.752444, 5.562398]]}, "relaxed_by_dft_angstrom": {"symbols": ["Ni", "Ni", "Ni", "Ni", "Ni", "Ni", "Ni", "Ni", "Ni", "Ni", "Ni", "Ni", "Ni", "Ni", "Ni", "Ni", "Ni", "Ni", "Ni", "Ni", "Ni", "Ni", "Ni", "Ni", "Ni", "Ni", "Mg", "Ni", "Ni", "Ni", "Ni", "Ni", "Ni", "Ni", "Ni", "Ni", "Ni", "Ni", "Ni", "Ni", "Ni", "Ni", "Ni", "Ni", "Ni", "Ni", "Ni", "Ni", "Ni", "Ni", "Ni", "Ni", "Ni", "Ni", "Ni", "Ni", "Ni", "Ni", "Ni", "Ni", "Ni", "Ni", "Ni", "Ni", "Ni", "Ni", "Ni", "Ni", "Ni", "Ni", "Ni", "Ni", "Ni", "Ni", "Ni", "Ni", "Ni", "Ni", "Ni", "Ni", "Ni", "Ni", "Ni", "Ni", "Ni", "Ni", "Ni", "Ni", "Ni", "Ni", "Ni", "Ni", "Ni", "Ni", "Ni", "Ni", "Ni", "Ni", "Ni", "Ni"], "cell": [[7.378801, -2.4596, 0.0], [2.4596, 7.378801, 0.0], [0.0, 0.0, 17.910358]], "positions": [[7.554503, 2.604365, 14.424633], [2.522028, 2.565685, 14.52887], [2.607572, 4.927422, 14.498381], [4.991841, 2.521438, 14.307199], [7.53473, 0.161195, 14.62002], [8.744245, 3.782098, 16.181605], [3.830725, 3.756887, 16.194532], [6.256739, 1.362589, 16.183629], [1.357028, 1.289415, 16.188097], [8.745995, 1.35797, 16.256205], [7.511016, -2.37536, 0.024675], [7.49386, 0.087227, 0.019854], [7.484495, 2.562774, 0.02818], [2.586274, 2.532188, 0.027074], [2.597231, 5.02412, 0.030524], [1.33524, 1.300019, 1.777371], [8.719294, 1.333572, 1.71727], [8.74063, 3.782144, 1.777902], [3.822683, 3.757905, 1.759467], [6.261342, 1.331846, 1.787755], [2.516496, 2.573241, 3.4155], [2.602209, 4.933101, 3.445812], [7.450107, -2.412409, 3.644853], [7.501513, 0.117364, 3.443826], [7.5584, 2.576742, 3.510276], [2.635751, 5.696016, 12.373409], [6.888316, -0.822223, 12.556719], [6.460561, 2.593634, 12.386116], [8.57459, 1.259828, 12.613128], [3.052219, 2.135595, 12.381906], [6.763128, 0.940937, 10.689366], [1.352625, 1.934569, 10.713356], [8.255223, 2.858383, 10.682246], [2.823859, 3.891058, 10.711023], [7.249931, -2.523353, 10.649002], [8.485226, 1.162581, 8.953625], [3.067761, 2.166505, 8.944036], [2.601108, 5.580984, 8.947849], [7.014288, -0.778783, 8.973945], [6.52774, 2.667, 8.948642], [2.823258, 3.876379, 7.198041], [4.794872, 2.423459, 7.256307], [6.795709, 0.931495, 7.204045], [1.350606, 1.928751, 7.189682], [8.255415, 2.877931, 7.224676], [6.957031, -0.815696, 5.467749], [6.496597, 2.667104, 5.538418], [8.551893, 1.200663, 5.33213], [3.123463, 2.095579, 5.52609], [2.606293, 5.673047, 5.564396], [2.668071, 0.120255, 14.430972], [7.480003, 5.065814, 14.523412], [5.088342, 0.054963, 14.52401], [7.518609, -2.454311, 14.36903], [5.053205, 5.045492, 14.486411], [3.821161, 1.330411, 16.187756], [6.291063, -1.162031, 16.207196], [3.823738, 6.233258, 16.178314], [6.262076, 3.778468, 16.167003], [3.810512, -1.118767, 16.229107], [5.048027, 2.554978, 0.02748], [5.036824, 5.004045, 0.025146], [2.572162, 0.091824, 0.02879], [7.502573, 4.99206, 0.021508], [5.052438, 0.104077, 0.022918], [6.254733, 3.759908, 1.782566], [3.802632, -1.127602, 1.720887], [3.821674, 1.321963, 1.775136], [6.281553, -1.16378, 1.752786], [3.803631, 6.252291, 1.792623], [7.437996, 5.032105, 3.418278], [5.065061, 0.013701, 3.44408], [4.988676, 2.50485, 3.646482], [5.042506, 5.040009, 3.447765], [2.643101, 0.121552, 3.513066], [4.951072, 0.788233, 12.374642], [4.497737, 4.093267, 12.459956], [1.636685, 0.156155, 12.383987], [3.684182, -1.295838, 12.595861], [7.990696, 4.427627, 12.420944], [4.345011, 5.845453, 10.708073], [6.270699, 4.362929, 10.72919], [3.325215, 0.423403, 10.678423], [5.247187, -1.061268, 10.688985], [4.771674, 2.42115, 10.646883], [3.555774, -1.295123, 8.947219], [7.982129, 4.618519, 8.957588], [5.055923, 0.671027, 8.950408], [4.558206, 4.144112, 8.950245], [1.607443, 0.200886, 8.955402], [5.286125, -1.041416, 7.20449], [7.250785, -2.493593, 7.262742], [4.332847, 5.853865, 7.198948], [6.272566, 4.391595, 7.186288], [3.335185, 0.417676, 7.223696], [4.49664, 4.102639, 5.466849], [1.573305, 0.208857, 5.536905], [3.634863, -1.257102, 5.334955], [8.043847, 4.557566, 5.528409], [5.068882, 0.750683, 5.564569]]}}, {"cell": "Σ5(100) twist boundary with one Mg", "site": "in place of one Ni, 0.1 Å from site 3, with like sites only 2.43 Å apart, 12 neighbours at 2.47–2.59 Å and the next at 3.38", "energy_from_the_grain_eV": -0.097, "dft_version": "0.2.0", "k_mesh": [4, 4, 2], "energy_eV": -580600.2523185817, "stress_GPa": [[0.9047, -0.0098, 0.1298], [-0.0098, 1.0116, 0.2868], [0.1298, 0.2868, -0.6187]], "total_site_moment_bohr_magnetons": 79.84, "start_made_by": "relaxation in the learned potential PET-OMat", "start_angstrom": {"symbols": ["Ni", "Ni", "Ni", "Ni", "Ni", "Ni", "Ni", "Ni", "Ni", "Ni", "Ni", "Ni", "Ni", "Ni", "Ni", "Ni", "Ni", "Ni", "Ni", "Ni", "Ni", "Ni", "Ni", "Ni", "Ni", "Ni", "Ni", "Ni", "Ni", "Ni", "Ni", "Ni", "Ni", "Ni", "Ni", "Ni", "Ni", "Ni", "Ni", "Ni", "Ni", "Ni", "Ni", "Ni", "Ni", "Ni", "Ni", "Ni", "Ni", "Ni", "Ni", "Ni", "Ni", "Ni", "Ni", "Ni", "Ni", "Ni", "Ni", "Ni", "Ni", "Ni", "Ni", "Ni", "Ni", "Ni", "Ni", "Ni", "Ni", "Ni", "Ni", "Ni", "Ni", "Ni", "Ni", "Ni", "Ni", "Ni", "Ni", "Ni", "Ni", "Ni", "Mg", "Ni", "Ni", "Ni", "Ni", "Ni", "Ni", "Ni", "Ni", "Ni", "Ni", "Ni", "Ni", "Ni", "Ni", "Ni", "Ni", "Ni"], "cell": [[7.378801, -2.4596, 0.0], [2.4596, 7.378801, 0.0], [0.0, 0.0, 17.910358]], "positions": [[7.407513, 2.428242, 14.511328], [2.361575, 2.421453, 14.503147], [2.440817, 4.840899, 14.492631], [4.901261, 2.471704, 14.299843], [7.343707, 0.039655, 14.50681], [8.603409, 3.678712, 16.175853], [3.674737, 3.656196, 16.176898], [6.113651, 1.228689, 16.183672], [1.187634, 1.198353, 16.184413], [8.58733, 1.208678, 16.239613], [7.356034, -2.477524, 0.019916], [7.344139, -0.026242, 0.020602], [7.351852, 2.456389, 0.021022], [2.449763, 2.430241, 0.019185], [2.450708, 4.910699, 0.020331], [1.196146, 1.205246, 1.768113], [8.594306, 1.212273, 1.708578], [8.606782, 3.688182, 1.774445], [3.679996, 3.65796, 1.774764], [6.116528, 1.231879, 1.767219], [2.381945, 2.435209, 3.458457], [2.445529, 4.853317, 3.445783], [7.370858, -2.45462, 3.65914], [7.358343, 0.050495, 3.436549], [7.417216, 2.441393, 3.430333], [2.755948, 5.725105, 12.418639], [7.125877, -0.733541, 12.396218], [6.635594, 2.853933, 12.420197], [8.592733, 1.26743, 12.626255], [3.261101, 2.292298, 12.443429], [6.900906, 1.061599, 10.721102], [1.462172, 2.052217, 10.727726], [8.394407, 2.987179, 10.724226], [2.941999, 3.948523, 10.722516], [7.443477, -2.426131, 10.659934], [8.624677, 1.282573, 8.960308], [3.203522, 2.279766, 8.941102], [2.73063, 5.681494, 8.95602], [7.158887, -0.674798, 8.955015], [6.685582, 2.771623, 8.9595], [2.950644, 3.987885, 7.193146], [4.948032, 2.50675, 7.262547], [6.941999, 1.04241, 7.188853], [1.493921, 2.035007, 7.20521], [8.392344, 2.981025, 7.195205], [7.120888, -0.741769, 5.533659], [6.618225, 2.797955, 5.513343], [8.618993, 1.262115, 5.307984], [3.265846, 2.226399, 5.537443], [2.769771, 5.742611, 5.511147], [2.497538, -0.026326, 14.517234], [7.305858, 4.87689, 14.488559], [4.893018, -0.071304, 14.504438], [7.354495, -2.470587, 14.302851], [4.894213, 4.960679, 14.511607], [3.683054, 1.224526, 16.176644], [6.134359, -1.26565, 16.176368], [3.655214, 6.144533, 16.180824], [6.112745, 3.660955, 16.183136], [3.673458, -1.255346, 16.240762], [4.89636, 2.443155, 0.020254], [4.885371, 4.892931, 0.020839], [2.433038, -0.004375, 0.018246], [7.370153, 4.889607, 0.021691], [4.910306, -0.008333, 0.019324], [6.113388, 3.66524, 1.768678], [3.674502, -1.245119, 1.70992], [3.686929, 1.227346, 1.774555], [6.139589, -1.260324, 1.775203], [3.658803, 6.15232, 1.76714], [7.298911, 4.894774, 3.455659], [4.906705, -0.066015, 3.451628], [4.908135, 2.462233, 3.659205], [4.897427, 4.970446, 3.438442], [2.499079, -0.016743, 3.436546], [5.307103, 0.868807, 12.481881], [4.664809, 4.196609, 12.394881], [1.651002, 0.338207, 12.46397], [3.713815, -1.242451, 12.66862], [8.210046, 4.704103, 12.398806], [4.433389, 5.920286, 10.720343], [6.427868, 4.541056, 10.719037], [3.490446, 0.50856, 10.763173], [5.477234, -0.955499, 10.71512], [4.973563, 2.55078, 10.667258], [3.723826, -1.203016, 8.932087], [8.140718, 4.716141, 8.960169], [5.2242, 0.784129, 8.934569], [4.692295, 4.24478, 8.95655], [1.741999, 0.291108, 8.929794], [5.417182, -0.942484, 7.201944], [7.393231, -2.419331, 7.252239], [4.468742, 5.95492, 7.198238], [6.416235, 4.48124, 7.196806], [3.475806, 0.522747, 7.2169], [4.659022, 4.176143, 5.534462], [1.703301, 0.337209, 5.525141], [3.699288, -1.196319, 5.316191], [8.184882, 4.689302, 5.528893], [5.226112, 0.822118, 5.521553]]}, "relaxed_by_dft_angstrom": {"symbols": ["Ni", "Ni", "Ni", "Ni", "Ni", "Ni", "Ni", "Ni", "Ni", "Ni", "Ni", "Ni", "Ni", "Ni", "Ni", "Ni", "Ni", "Ni", "Ni", "Ni", "Ni", "Ni", "Ni", "Ni", "Ni", "Ni", "Ni", "Ni", "Ni", "Ni", "Ni", "Ni", "Ni", "Ni", "Ni", "Ni", "Ni", "Ni", "Ni", "Ni", "Ni", "Ni", "Ni", "Ni", "Ni", "Ni", "Ni", "Ni", "Ni", "Ni", "Ni", "Ni", "Ni", "Ni", "Ni", "Ni", "Ni", "Ni", "Ni", "Ni", "Ni", "Ni", "Ni", "Ni", "Ni", "Ni", "Ni", "Ni", "Ni", "Ni", "Ni", "Ni", "Ni", "Ni", "Ni", "Ni", "Ni", "Ni", "Ni", "Ni", "Ni", "Ni", "Mg", "Ni", "Ni", "Ni", "Ni", "Ni", "Ni", "Ni", "Ni", "Ni", "Ni", "Ni", "Ni", "Ni", "Ni", "Ni", "Ni", "Ni"], "cell": [[7.378801, -2.4596, 0.0], [2.4596, 7.378801, 0.0], [0.0, 0.0, 17.910358]], "positions": [[7.404702, 2.421403, 14.51215], [2.359797, 2.405677, 14.500032], [2.440427, 4.833059, 14.490123], [4.898948, 2.46831, 14.302303], [7.344377, 0.035072, 14.509008], [8.601666, 3.672725, 16.175739], [3.670928, 3.650389, 16.176515], [6.113924, 1.224649, 16.18526], [1.18498, 1.191048, 16.184923], [8.588084, 1.200837, 16.238223], [7.354539, -2.482983, 0.019593], [7.342097, -0.031203, 0.020823], [7.350757, 2.452735, 0.020559], [2.447897, 2.42559, 0.019523], [2.4479, 4.905599, 0.020988], [1.193554, 1.200351, 1.768248], [8.592445, 1.206253, 1.708571], [8.604553, 3.683759, 1.774282], [3.677699, 3.653516, 1.775701], [6.114155, 1.227948, 1.765492], [2.377394, 2.42773, 3.460986], [2.443134, 4.849298, 3.446988], [7.36945, -2.459017, 3.657026], [7.354128, 0.045125, 3.434617], [7.415411, 2.434355, 3.428879], [2.75923, 5.73487, 12.421651], [7.121717, -0.722979, 12.394227], [6.641275, 2.859875, 12.419785], [8.598415, 1.271622, 12.624163], [3.267456, 2.314882, 12.443492], [6.901955, 1.06714, 10.723683], [1.462359, 2.060502, 10.728444], [8.395409, 2.994126, 10.724141], [2.944078, 3.955203, 10.716465], [7.448823, -2.417523, 10.660732], [8.627219, 1.288895, 8.959069], [3.203856, 2.285244, 8.936977], [2.732489, 5.687695, 8.955482], [7.159697, -0.668991, 8.956578], [6.687569, 2.773678, 8.958002], [2.953935, 3.993219, 7.193826], [4.952323, 2.509958, 7.261459], [6.944029, 1.044262, 7.187843], [1.495373, 2.040543, 7.205002], [8.39329, 2.984712, 7.194366], [7.122525, -0.738601, 5.534848], [6.620544, 2.803639, 5.511435], [8.620702, 1.264254, 5.309256], [3.271151, 2.232315, 5.537438], [2.77296, 5.745044, 5.509646], [2.496245, -0.040478, 14.519795], [7.301722, 4.866667, 14.487626], [4.896012, -0.075536, 14.504794], [7.350478, -2.474802, 14.304537], [4.892463, 4.950257, 14.516711], [3.680663, 1.217618, 16.175801], [6.133836, -1.270767, 16.174343], [3.653324, 6.138589, 16.181946], [6.110194, 3.656051, 16.185033], [3.673571, -1.262882, 16.241718], [4.893801, 2.437029, 0.019876], [4.882677, 4.887063, 0.021473], [2.431609, -0.008718, 0.017572], [7.369656, 4.885602, 0.022665], [4.908586, -0.013432, 0.018048], [6.111375, 3.660692, 1.768244], [3.672812, -1.251143, 1.70941], [3.684033, 1.2224, 1.774119], [6.137542, -1.26432, 1.776046], [3.656403, 6.148016, 1.765731], [7.295765, 4.887623, 3.458246], [4.90367, -0.070202, 3.452257], [4.907069, 2.45788, 3.657556], [4.894402, 4.965281, 3.435915], [2.496099, -0.024123, 3.434989], [5.305877, 0.878793, 12.488256], [4.670979, 4.208426, 12.392359], [1.647346, 0.358155, 12.475492], [3.719254, -1.234746, 12.669519], [8.210488, 4.713548, 12.396625], [4.430107, 5.923145, 10.721901], [6.426794, 4.547567, 10.717228], [3.48818, 0.513878, 10.769029], [5.478886, -0.953868, 10.714238], [4.980256, 2.557872, 10.667203], [3.724492, -1.198172, 8.928922], [8.140663, 4.720167, 8.96061], [5.225727, 0.789359, 8.932948], [4.694778, 4.248671, 8.955782], [1.742238, 0.295346, 8.926454], [5.419148, -0.938947, 7.203681], [7.395775, -2.414432, 7.252778], [4.470797, 5.958175, 7.196847], [6.417868, 4.484686, 7.196797], [3.475962, 0.526502, 7.216174], [4.662556, 4.180623, 5.536257], [1.706498, 0.344325, 5.523813], [3.701143, -1.193433, 5.316733], [8.189564, 4.692629, 5.529617], [5.228004, 0.82335, 5.519472]]}}], "run_times": ["r²SCAN equation of state in the DFT code (1 atoms): 30 s on 16 vCPUs (AMD EPYC).", "vibrations with the learned potential PET-OMat (108 atoms): 71 s on 16 vCPUs (AMD EPYC).", "search for sites, and vibrations, with the learned potential PET-OMat, 4 runs (88 to 108 atoms): 110 to 275 s each on 16 vCPUs (AMD EPYC).", "r²SCAN relaxation, 4 runs (100 to 108 atoms): 260 to 492 s each on 16 vCPUs (AMD EPYC).", "search for the boundary's structure with the learned potential PET-OMat, 3 runs (88 to 100 atoms): 43 to 80 s each on 16 vCPUs (AMD EPYC, Intel Xeon).", "r²SCAN relaxation, 10 runs (88 to 100 atoms): 182 to 2,684 s each on 60 vCPUs (AMD EPYC)."]}